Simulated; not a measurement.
{"material": "CoSi on H-terminated diamond(111)", "family": "contacts to diamond", "design": {"semiconductor": "diamond", "face": "(111)", "contact": "CoSi", "termination": "H"}, "name": "CoSi on H-terminated diamond(111)", "semiconductor": "diamond", "semiconductor_face": "(111)", "contact": "CoSi", "contact_structure": "FeSi type", "contact_space_group": "P2_13", "spin": "none, so any magnetic order is left out", "terminating_element": "H", "segregated_element": null, "method": "Periodic cells of alternating semiconductor and contact, each with two interfaces and its own orientation of the contact, which takes the strain. The learned potential PET-MAD chose each cell's endings and arrangement. Our DFT code then relaxed all but the semiconductor's middle in r²SCAN (PAW, 480 eV). A barrier joins r²SCAN's Fermi level to the bulk's HSE06 band edges through the electrostatic potential in that middle, with spin–orbit coupling in the valence edge. It and the interface energy are means of the cell's two interfaces. The interface energy is against the bulk semiconductor and the strained contact, whose strain energy is the learned potential's, at the chemical potentials given, which are in the middle of any range that is left free, and against the pure element for any added atoms. That with no reservoir has each cell at the potentials that favour it least, of those that the two crystals allow. A relaxation has settled once its forces are under 0.12 eV/Å and the next step promises under 0.03 eV, or once they are under 0.35 eV/Å and two steps have gained under 0.03 eV.", "check_against_measurements": {"summary": "This method failed its comparison with measurements on such contacts. Against published hole barriers of 38 contacts on bare or terminated diamond, it was 0.62 eV off (root mean square), and 0.31 eV too high on average. The difference between two contacts or terminations was 0.66 eV off, which ties with the 0.67 eV of predicting none. Compounds and interface energies are unchecked. That comparison came before terminated faces were made to keep their order, and a rerun of most of those cases was no better. The calculated gap is 5.30 eV, against a measured 5.47 (as quoted by Baumann and Nemanich, Journal of Applied Physics 83, 2072, 1998). So these values are this method's, and aren't known to be a real contact's.", "properties": {}}, "notes": ["every interface is clean and at 0 K; the search lets the outer 3 to 4 Å of each crystal mix, which for a reactive metal can take up most or all of the contact, as that may be only 11 Å thick", "the search is short and can miss the lowest arrangement, and the barriers have no image lowering or band bending", "the k-mesh is shifted to leave out the zone's centre, so states at a band's very edge aren't sampled; a negative barrier means that the Fermi level lies in the band, and its size is rough", "VASP supplied the band edges' small steps from the k-mesh to the true extrema, and the spin–orbit shift", "each face has one terminating atom for each of its outer atoms, and the search favoured arrangements that keep that layer on it under the contact"], "caution": "Some of these results are doubtful; see the notes after them.", "electron_barrier_eV": 4.82, "hole_barrier_eV": 0.48, "hse06_band_gap_eV": 5.3, "interface_energy_J_per_m2": 1.1, "interface_energy_with_no_reservoir_J_per_m2": 1.1, "values_are": "means over the cells", "cells_without_a_result": 0, "barrier_standard_error_eV": 0.07, "barrier_standard_error_is": "from the 0.14 eV by which such a contact's cells usually scatter", "chemical_potentials_against_the_elements_eV": {"C": 0.0, "Co": -0.49, "Si": -0.49}, "cells": [{"contact_face": "(110)", "contact_strains_percent": [1.6, -0.5], "area_angstrom2": 54.9, "formula": "C220H20Co32Si32", "electron_barrier_eV": 4.79, "hole_barrier_eV": 0.5, "interface_energy_J_per_m2": 1.11, "k_mesh": [6, 2, 1], "largest_force_eV_per_angstrom": 0.14, "relaxation_settled": true, "thickest_mixed_layer_angstrom": 0.0, "contact_atoms": 64, "contact_atoms_over_3.6_angstrom_from_the_semiconductors": 64, "structure_from_the_learned_potential": {"lattice_angstrom": [[0.0, 4.361, 0.0], [-12.589, 0.0, 0.0], [-2.474, 1.401, 40.23]], "species": ["Si", "Si", "Si", "Si", "Co", "Co", "Si", "Si", "Co", "Co", "Co", "Co", "Co", "Co", "Si", "Si", "Si", "Si", "H", "H", "H", "H", "H", "H", "H", "H", "H", "H", "C", "C", "C", "C", "C", "C", "C", "C", "C", "C", "C", "C", "C", "C", "C", "C", "C", "C", "C", "C", "C", "C", "C", "C", "C", "C", "C", "C", "C", "C", "C", "C", "C", "C", "C", "C", "C", "C", "C", "C", "C", "C", "C", "C", "C", "C", "C", "C", "C", "C", "C", "C", "C", "C", "C", "C", "C", "C", "C", "C", "C", "C", "C", "C", "C", "C", "C", "C", "C", "C", "C", "C", "C", "C", "C", "C", "C", "C", "C", "C", "C", "C", "C", "C", "C", "C", "C", "C", "C", "C", "C", "C", "C", "C", "C", "C", "C", "C", "C", "C", "C", "C", "C", "C", "C", "C", "C", "C", "C", "C", "C", "C", "C", "C", "C", "C", "C", "C", "C", "C", "C", "C", "C", "C", "C", "C", "C", "C", "C", "C", "C", "C", "C", "C", "C", "C", "C", "C", "C", "C", "C", "C", "C", "C", "C", "C", "C", "C", "C", "C", "C", "C", "C", "C", "C", "C", "C", "C", "C", "C", "C", "C", "C", "C", "C", "C", "C", "C", "C", "C", "C", "C", "C", "C", "C", "C", "C", "C", "C", "C", "C", "C", "C", "C", "C", "C", "C", "C", "C", "C", "C", "C", "C", "C", "C", "C", "C", "C", "C", "C", "C", "C", "C", "C", "C", "C", "C", "C", "C", "C", "C", "C", "C", "C", "C", "C", "C", "C", "C", "C", "H", "H", "H", "H", "H", "H", "H", "H", "H", "H", "Si", "Si", "Si", "Si", "Co", "Co", "Co", "Co", "Co", "Co", "Si", "Si", "Co", "Co", "Si", "Si", "Si", "Si", "Co", "Co", "Si", "Si", "Co", "Co", "Co", "Co", "Si", "Si", "Co", "Co", "Si", "Si", "Si", "Si", "Co", "Co", "Si", "Si", "Co", "Co", "Co", "Co", "Si", "Si", "Co", "Co"], "cartesian_positions_angstrom": [[-11.182, 0.1, -17.211], [-4.887, 0.1, -17.21], [-6.486, 2.273, -16.841], [-0.193, 2.272, -16.839], [-7.165, 0.04, -16.337], [-0.87, 0.04, -16.335], [-9.092, 3.086, -16.075], [-2.798, 3.086, -16.072], [-9.612, 0.942, -15.576], [-3.319, 0.942, -15.574], [-11.279, 3.171, -15.416], [-4.986, 3.172, -15.413], [-7.379, 2.205, -14.772], [-1.084, 2.204, -14.766], [-11.771, 0.949, -14.755], [-5.478, 0.952, -14.752], [-7.937, 0.049, -14.212], [-1.648, 0.048, -14.211], [-3.767, 2.182, -11.609], [-5.041, 0.002, -11.603], [-1.263, 2.182, -11.602], [0.007, 4.349, -11.602], [-6.305, 2.188, -11.601], [-8.802, 2.181, -11.609], [-7.552, -0.003, -11.599], [-2.514, 0.004, -11.597], [-10.071, 4.358, -11.607], [-11.33, 2.174, -11.604], [-5.036, 0.002, -10.503], [-3.777, 2.182, -10.508], [-1.261, 2.18, -10.503], [-6.29, 2.183, -10.501], [-12.588, 4.359, -10.502], [-8.809, 2.181, -10.509], [-2.521, 0.0, -10.497], [-7.548, 0.0, -10.499], [-10.069, -0.002, -10.506], [-11.331, 2.176, -10.505], [-5.032, 2.909, -10.017], [-3.778, 0.731, -10.017], [-2.52, 2.906, -10.02], [-10.071, 2.903, -10.019], [-6.293, 0.73, -10.015], [-1.258, 0.726, -10.019], [-11.328, 0.722, -10.017], [-7.55, 2.907, -10.014], [-0.0, 2.905, -10.018], [-8.808, 0.726, -10.02], [-5.036, 2.907, -8.472], [-3.776, 0.728, -8.471], [-2.517, 2.905, -8.475], [-6.296, 0.727, -8.472], [-11.327, 0.727, -8.47], [-7.553, 2.906, -8.469], [-1.257, 0.726, -8.473], [-12.587, 2.904, -8.472], [-10.072, 2.907, -8.472], [-8.813, 0.727, -8.473], [-6.294, 3.634, -7.958], [-2.515, 1.452, -7.956], [-5.038, 1.452, -7.957], [-1.258, 3.632, -7.955], [-10.068, 1.454, -7.958], [-3.777, 3.633, -7.956], [-12.587, 1.451, -7.957], [-8.813, 3.634, -7.96], [-7.554, 1.452, -7.958], [-11.33, 3.634, -7.956], [-6.294, 3.637, -6.418], [-5.035, 1.456, -6.414], [-1.259, 3.632, -6.413], [-2.518, 1.453, -6.416], [-3.772, 3.636, -6.415], [-12.589, 1.453, -6.418], [-8.811, 3.638, -6.419], [-7.554, 1.456, -6.418], [-10.072, 1.456, -6.417], [-11.331, 3.635, -6.415], [-3.774, 2.183, -5.904], [-0.001, 0.001, -5.902], [-1.258, 2.178, -5.902], [-2.515, 0.002, -5.901], [-5.033, -0.001, -5.904], [-6.296, 2.184, -5.905], [-11.332, 2.181, -5.902], [-7.552, 4.364, -5.907], [-10.071, 0.001, -5.905], [-8.812, 2.183, -5.905], [-3.777, 2.185, -4.365], [-12.588, -0.001, -4.364], [-2.517, 0.001, -4.364], [-5.039, 0.003, -4.364], [-1.258, 2.182, -4.364], [-7.554, 0.001, -4.37], [-6.298, 2.186, -4.366], [-10.069, -0.0, -4.366], [-11.329, 2.179, -4.363], [-8.81, 2.184, -4.366], [-3.777, 0.73, -3.852], [-5.036, 2.909, -3.851], [-1.258, 0.727, -3.852], [-2.516, 2.909, -3.852], [-11.328, 0.725, -3.851], [0.002, 2.906, -3.851], [-8.811, 0.73, -3.854], [-10.07, 2.907, -3.853], [-6.299, 0.731, -3.851], [-7.555, 2.912, -3.851], [-3.777, 0.727, -2.313], [-5.036, 2.907, -2.313], [-1.259, 0.727, -2.313], [-2.518, 2.907, -2.313], [-11.33, 0.727, -2.313], [0.0, 2.907, -2.313], [-8.812, 0.727, -2.313], [-10.071, 2.907, -2.313], [-6.294, 0.727, -2.313], [-7.553, 2.907, -2.313], [-2.518, 1.454, -1.799], [-3.777, 3.634, -1.799], [0.0, 1.454, -1.799], [-1.259, 3.634, -1.799], [-10.071, 1.454, -1.799], [-11.33, 3.634, -1.799], [-7.553, 1.454, -1.799], [-8.812, 3.634, -1.799], [-5.036, 1.454, -1.799], [-6.294, 3.634, -1.799], [-2.518, 1.454, -0.257], [-3.777, 3.634, -0.257], [0.0, 1.454, -0.257], [-1.259, 3.634, -0.257], [-10.071, 1.454, -0.257], [-11.33, 3.634, -0.257], [-7.553, 1.454, -0.257], [-8.812, 3.634, -0.257], [-5.036, 1.454, -0.257], [-6.294, 3.634, -0.257], [-1.259, 2.18, 0.257], [-2.518, 4.361, 0.257], [-11.33, 2.18, 0.257], [0.0, 4.361, 0.257], [-8.812, 2.18, 0.257], [-10.071, 4.361, 0.257], [-6.294, 2.18, 0.257], [-7.553, 4.361, 0.257], [-3.777, 2.18, 0.257], [-5.036, 4.361, 0.257], [-1.259, 2.18, 1.799], [-2.518, 4.361, 1.799], [-11.33, 2.18, 1.799], [0.0, 4.361, 1.799], [-8.812, 2.18, 1.799], [-10.071, 4.361, 1.799], [-6.294, 2.18, 1.799], [-7.553, 4.361, 1.799], [-3.777, 2.18, 1.799], [-5.036, 4.361, 1.799], [0.0, 2.907, 2.313], [-1.259, 0.727, 2.313], [-10.071, 2.907, 2.313], [-11.33, 0.727, 2.313], [-7.553, 2.907, 2.313], [-8.812, 0.727, 2.313], [-5.036, 2.907, 2.313], [-6.294, 0.727, 2.313], [-2.518, 2.907, 2.313], [-3.777, 0.727, 2.313], [-0.0, 2.904, 3.852], [-1.26, 0.724, 3.853], [-10.072, 2.904, 3.85], [-11.33, 0.722, 3.852], [-7.555, 2.902, 3.852], [-8.813, 0.722, 3.852], [-5.035, 2.904, 3.852], [-6.295, 0.723, 3.853], [-2.517, 2.906, 3.853], [-3.777, 0.723, 3.854], [-1.258, 3.632, 4.367], [-5.037, 1.451, 4.367], [-3.777, 3.63, 4.368], [-2.519, 1.452, 4.367], [-6.295, 3.629, 4.365], [0.001, 1.45, 4.364], [-11.329, 3.63, 4.365], [-8.814, 3.629, 4.366], [-10.071, 1.451, 4.364], [-7.555, 1.449, 4.365], [-1.262, 3.636, 5.906], [-3.779, 3.632, 5.906], [-2.517, 1.455, 5.906], [-6.294, 3.633, 5.905], [-5.032, 1.454, 5.906], [-12.588, 1.452, 5.903], [-8.814, 3.632, 5.905], [-11.332, 3.635, 5.902], [-7.551, 1.452, 5.903], [-10.071, 1.454, 5.902], [-1.257, 2.181, 6.416], [-3.775, 2.179, 6.42], [-2.522, 4.362, 6.417], [-6.293, 2.179, 6.416], [-5.036, 4.361, 6.417], [-0.001, 4.36, 6.417], [-8.81, 2.177, 6.414], [-7.555, 4.36, 6.415], [-11.33, 2.182, 6.414], [-10.073, 4.36, 6.415], [-1.263, 2.183, 7.958], [-6.294, 2.179, 7.957], [-3.777, 2.18, 7.959], [-2.519, -0.0, 7.958], [-8.813, 2.18, 7.955], [-5.032, 4.36, 7.957], [-0.001, 4.363, 7.956], [-11.335, 2.183, 7.956], [-7.552, 4.36, 7.956], [-10.071, 4.361, 7.957], [-2.521, 2.908, 8.476], [-5.035, 2.906, 8.471], [-0.004, 2.91, 8.474], [-3.776, 0.728, 8.474], [-6.291, 0.725, 8.472], [-1.26, 0.728, 8.473], [-11.331, 0.729, 8.474], [-10.073, 2.906, 8.474], [-7.554, 2.906, 8.471], [-8.811, 0.726, 8.473], [-2.519, 2.909, 10.02], [-5.034, 2.907, 10.017], [-1.261, 0.73, 10.019], [-0.002, 2.907, 10.018], [-7.554, 2.905, 10.015], [-11.329, 0.727, 10.02], [-10.069, 2.904, 10.021], [-6.295, 0.724, 10.017], [-3.779, 0.727, 10.019], [-8.809, 0.724, 10.02], [-6.295, 3.631, 10.496], [-5.039, 1.454, 10.501], [-2.521, 1.455, 10.502], [-1.26, 3.636, 10.501], [-7.552, 1.452, 10.504], [-12.588, 1.454, 10.501], [-3.778, 3.635, 10.504], [-11.329, 3.632, 10.496], [-8.81, 3.632, 10.504], [-10.068, 1.45, 10.504], [-2.517, 1.452, 11.601], [-5.047, 1.458, 11.601], [-6.295, 3.634, 11.597], [-1.255, 3.638, 11.601], [-7.544, 1.456, 11.604], [-12.586, 1.451, 11.6], [-11.324, 3.629, 11.596], [-8.801, 3.634, 11.604], [-3.779, 3.634, 11.604], [-10.074, 1.454, 11.605], [-12.217, 3.631, 14.214], [-5.928, 3.63, 14.217], [-8.38, 0.17, 14.764], [-2.087, 0.168, 14.765], [-0.187, 1.427, 14.766], [-6.48, 1.428, 14.772], [-8.876, 2.391, 15.42], [-2.583, 2.39, 15.422], [-4.249, 0.161, 15.58], [-10.542, 0.161, 15.578], [-11.064, 2.305, 16.076], [-4.77, 2.305, 16.08], [-0.403, 3.621, 16.339], [-6.698, 3.621, 16.342], [-1.078, 1.493, 16.844], [-7.375, 1.493, 16.846], [-2.682, 3.681, 17.219], [-8.976, 3.681, 17.218], [-9.639, 1.439, 17.806], [-3.345, 1.439, 17.807], [-11.499, 0.135, 17.786], [-5.205, 0.135, 17.787], [-5.807, 2.371, 18.469], [-12.101, 2.371, 18.468], [-7.379, 0.187, 18.708], [-1.084, 0.187, 18.706], [-7.966, 2.316, 19.337], [-1.672, 2.316, 19.337], [-9.853, 3.617, 19.35], [-3.558, 3.617, 19.352], [-4.241, 1.497, 19.918], [-10.536, 1.497, 19.916], [-5.8, 3.677, 20.319], [-12.095, 3.678, 20.317], [-6.484, 1.437, 20.886], [-0.19, 1.437, 20.885], [-8.368, 0.135, 20.897], [-2.074, 0.135, 20.898], [-2.661, 2.366, 21.529], [-8.956, 2.366, 21.528], [-4.233, 0.193, 21.766], [-10.528, 0.193, 21.765], [-4.835, 2.316, 22.448], [-11.129, 2.317, 22.446], [-6.696, 3.62, 22.431], [-0.402, 3.619, 22.429]]}, "structure_relaxed_in_r2scan": {"lattice_angstrom": [[0.0, 4.361, 0.0], [-12.589, 0.0, 0.0], [-2.457, 1.424, 40.331]], "species": ["Si", "Si", "Si", "Si", "Co", "Co", "Si", "Si", "Co", "Co", "Co", "Co", "Co", "Co", "Si", "Si", "Si", "Si", "H", "H", "H", "H", "H", "H", "H", "H", "H", "H", "C", "C", "C", "C", "C", "C", "C", "C", "C", "C", "C", "C", "C", "C", "C", "C", "C", "C", "C", "C", "C", "C", "C", "C", "C", "C", "C", "C", "C", "C", "C", "C", "C", "C", "C", "C", "C", "C", "C", "C", "C", "C", "C", "C", "C", "C", "C", "C", "C", "C", "C", "C", "C", "C", "C", "C", "C", "C", "C", "C", "C", "C", "C", "C", "C", "C", "C", "C", "C", "C", "C", "C", "C", "C", "C", "C", "C", "C", "C", "C", "C", "C", "C", "C", "C", "C", "C", "C", "C", "C", "C", "C", "C", "C", "C", "C", "C", "C", "C", "C", "C", "C", "C", "C", "C", "C", "C", "C", "C", "C", "C", "C", "C", "C", "C", "C", "C", "C", "C", "C", "C", "C", "C", "C", "C", "C", "C", "C", "C", "C", "C", "C", "C", "C", "C", "C", "C", "C", "C", "C", "C", "C", "C", "C", "C", "C", "C", "C", "C", "C", "C", "C", "C", "C", "C", "C", "C", "C", "C", "C", "C", "C", "C", "C", "C", "C", "C", "C", "C", "C", "C", "C", "C", "C", "C", "C", "C", "C", "C", "C", "C", "C", "C", "C", "C", "C", "C", "C", "C", "C", "C", "C", "C", "C", "C", "C", "C", "C", "C", "C", "C", "C", "C", "C", "C", "C", "C", "C", "C", "C", "C", "C", "C", "C", "C", "C", "C", "C", "C", "C", "H", "H", "H", "H", "H", "H", "H", "H", "H", "H", "Si", "Si", "Si", "Si", "Co", "Co", "Co", "Co", "Co", "Co", "Si", "Si", "Co", "Co", "Si", "Si", "Si", "Si", "Co", "Co", "Si", "Si", "Co", "Co", "Co", "Co", "Si", "Si", "Co", "Co", "Si", "Si", "Si", "Si", "Co", "Co", "Si", "Si", "Co", "Co", "Co", "Co", "Si", "Si", "Co", "Co"], "cartesian_positions_angstrom": [[-11.198, 0.082, -17.284], [-4.903, 0.082, -17.284], [-6.491, 2.253, -16.92], [-0.197, 2.253, -16.919], [-7.174, 0.016, -16.413], [-0.88, 0.016, -16.412], [-9.107, 3.062, -16.164], [-2.812, 3.063, -16.163], [-9.618, 0.926, -15.633], [-3.323, 0.927, -15.636], [-11.291, 3.16, -15.48], [-4.997, 3.161, -15.48], [-7.386, 2.186, -14.85], [-1.092, 2.186, -14.849], [-11.771, 0.94, -14.809], [-5.476, 0.941, -14.81], [-7.944, 0.027, -14.279], [-1.65, 0.028, -14.278], [-3.774, 2.182, -11.617], [-5.036, -0.004, -11.617], [-1.252, 2.183, -11.613], [0.001, 4.367, -11.614], [-6.298, 2.181, -11.617], [-8.812, 2.185, -11.618], [-7.551, 0.001, -11.611], [-2.518, -0.003, -11.611], [-10.062, 4.368, -11.617], [-11.33, 2.193, -11.616], [-5.035, 0.0, -10.516], [-3.776, 2.182, -10.515], [-1.256, 2.185, -10.513], [-6.294, 2.181, -10.516], [-12.586, 4.364, -10.513], [-8.812, 2.183, -10.517], [-2.516, 0.003, -10.509], [-7.554, 0.001, -10.509], [-10.068, 0.005, -10.514], [-11.328, 2.186, -10.515], [-5.037, 2.908, -10.027], [-3.777, 0.728, -10.027], [-2.517, 2.91, -10.025], [-10.069, 2.912, -10.026], [-6.294, 0.728, -10.026], [-1.257, 0.731, -10.026], [-11.328, 0.732, -10.027], [-7.552, 2.908, -10.026], [0.002, 2.911, -10.023], [-8.811, 0.731, -10.025], [-5.036, 2.908, -8.478], [-3.777, 0.729, -8.479], [-2.518, 2.909, -8.477], [-6.294, 0.726, -8.478], [-11.328, 0.73, -8.479], [-7.552, 2.906, -8.479], [-1.258, 0.728, -8.479], [-12.587, 2.91, -8.476], [-10.069, 2.91, -8.478], [-8.812, 0.727, -8.478], [-6.295, 3.634, -7.962], [-2.517, 1.455, -7.965], [-5.036, 1.455, -7.964], [-1.258, 3.637, -7.965], [-10.069, 1.456, -7.964], [-3.777, 3.636, -7.966], [-12.588, 1.456, -7.964], [-8.81, 3.635, -7.963], [-7.553, 1.454, -7.964], [-11.328, 3.638, -7.965], [-6.295, 3.634, -6.422], [-5.035, 1.455, -6.424], [-1.258, 3.638, -6.425], [-2.516, 1.458, -6.424], [-3.775, 3.636, -6.424], [-12.588, 1.458, -6.423], [-8.811, 3.635, -6.423], [-7.554, 1.454, -6.424], [-10.07, 1.457, -6.423], [-11.329, 3.637, -6.424], [-3.777, 2.182, -5.909], [0.001, 0.004, -5.91], [-1.258, 2.186, -5.908], [-2.516, 0.004, -5.909], [-5.035, 0.002, -5.91], [-6.295, 2.18, -5.909], [-11.328, 2.185, -5.909], [-7.553, 4.364, -5.909], [-10.069, 0.004, -5.91], [-8.811, 2.183, -5.91], [-3.775, 2.181, -4.367], [-12.591, 0.004, -4.369], [-2.515, 0.003, -4.368], [-5.034, 0.001, -4.368], [-1.259, 2.184, -4.367], [-7.554, 0.002, -4.368], [-6.294, 2.18, -4.369], [-10.072, 0.003, -4.368], [-11.331, 2.184, -4.368], [-8.812, 2.182, -4.369], [-3.775, 0.728, -3.855], [-5.035, 2.907, -3.854], [-1.259, 0.733, -3.853], [-2.518, 2.911, -3.854], [-11.331, 0.731, -3.855], [-0.0, 2.912, -3.853], [-8.812, 0.73, -3.854], [-10.071, 2.91, -3.855], [-6.294, 0.727, -3.854], [-7.552, 2.908, -3.854], [-3.777, 0.727, -2.313], [-5.036, 2.907, -2.313], [-1.259, 0.727, -2.313], [-2.518, 2.907, -2.313], [-11.33, 0.727, -2.313], [0.0, 2.907, -2.313], [-8.812, 0.727, -2.313], [-10.071, 2.907, -2.313], [-6.294, 0.727, -2.313], [-7.553, 2.907, -2.313], [-2.518, 1.454, -1.799], [-3.777, 3.634, -1.799], [0.0, 1.454, -1.799], [-1.259, 3.634, -1.799], [-10.071, 1.454, -1.799], [-11.33, 3.634, -1.799], [-7.553, 1.454, -1.799], [-8.812, 3.634, -1.799], [-5.036, 1.454, -1.799], [-6.294, 3.634, -1.799], [-2.518, 1.454, -0.257], [-3.777, 3.634, -0.257], [0.0, 1.454, -0.257], [-1.259, 3.634, -0.257], [-10.071, 1.454, -0.257], [-11.33, 3.634, -0.257], [-7.553, 1.454, -0.257], [-8.812, 3.634, -0.257], [-5.036, 1.454, -0.257], [-6.294, 3.634, -0.257], [-1.259, 2.18, 0.257], [-2.518, 4.361, 0.257], [-11.33, 2.18, 0.257], [0.0, 4.361, 0.257], [-8.812, 2.18, 0.257], [-10.071, 4.361, 0.257], [-6.294, 2.18, 0.257], [-7.553, 4.361, 0.257], [-3.777, 2.18, 0.257], [-5.036, 4.361, 0.257], [-1.259, 2.18, 1.799], [-2.518, 4.361, 1.799], [-11.33, 2.18, 1.799], [0.0, 4.361, 1.799], [-8.812, 2.18, 1.799], [-10.071, 4.361, 1.799], [-6.294, 2.18, 1.799], [-7.553, 4.361, 1.799], [-3.777, 2.18, 1.799], [-5.036, 4.361, 1.799], [0.0, 2.907, 2.313], [-1.259, 0.727, 2.313], [-10.071, 2.907, 2.313], [-11.33, 0.727, 2.313], [-7.553, 2.907, 2.313], [-8.812, 0.727, 2.313], [-5.036, 2.907, 2.313], [-6.294, 0.727, 2.313], [-2.518, 2.907, 2.313], [-3.777, 0.727, 2.313], [0.0, 2.904, 3.854], [-1.258, 0.722, 3.854], [-10.07, 2.906, 3.854], [-11.329, 0.723, 3.854], [-7.553, 2.906, 3.854], [-8.813, 0.724, 3.854], [-5.035, 2.903, 3.854], [-6.294, 0.724, 3.854], [-2.519, 2.903, 3.854], [-3.776, 0.722, 3.854], [-1.259, 3.629, 4.369], [-5.034, 1.45, 4.368], [-3.777, 3.631, 4.37], [-2.517, 1.45, 4.369], [-6.293, 3.632, 4.368], [0.001, 1.451, 4.368], [-11.33, 3.632, 4.368], [-8.812, 3.633, 4.368], [-10.071, 1.452, 4.367], [-7.553, 1.452, 4.367], [-1.259, 3.63, 5.911], [-3.776, 3.632, 5.911], [-2.518, 1.45, 5.91], [-6.293, 3.634, 5.91], [-5.035, 1.453, 5.909], [-12.586, 1.452, 5.909], [-8.811, 3.634, 5.908], [-11.328, 3.631, 5.909], [-7.552, 1.453, 5.908], [-10.07, 1.452, 5.907], [-1.258, 2.177, 6.422], [-3.776, 2.179, 6.423], [-2.517, 4.359, 6.424], [-6.293, 2.181, 6.422], [-5.034, 4.361, 6.423], [0.001, 4.359, 6.422], [-8.812, 2.181, 6.421], [-7.553, 4.361, 6.423], [-11.328, 2.178, 6.422], [-10.07, 4.361, 6.422], [-1.26, 2.177, 7.963], [-6.294, 2.18, 7.962], [-3.778, 2.178, 7.963], [-2.518, -0.004, 7.964], [-8.812, 2.181, 7.961], [-5.035, 4.359, 7.964], [0.001, 4.357, 7.963], [-11.327, 2.179, 7.962], [-7.553, 4.361, 7.962], [-10.07, 4.359, 7.962], [-2.519, 2.903, 8.476], [-5.035, 2.906, 8.476], [0.0, 2.903, 8.475], [-3.775, 0.725, 8.476], [-6.294, 0.728, 8.474], [-1.26, 0.724, 8.476], [-11.329, 0.726, 8.475], [-10.07, 2.907, 8.475], [-7.553, 2.908, 8.474], [-8.812, 0.728, 8.475], [-2.518, 2.902, 10.023], [-5.033, 2.903, 10.023], [-1.261, 0.722, 10.023], [-0.001, 2.903, 10.022], [-7.549, 2.908, 10.021], [-11.329, 0.727, 10.023], [-10.069, 2.908, 10.022], [-6.291, 0.726, 10.022], [-3.777, 0.722, 10.024], [-8.809, 0.729, 10.023], [-6.29, 3.634, 10.504], [-5.033, 1.451, 10.514], [-2.519, 1.449, 10.515], [-1.26, 3.63, 10.51], [-7.549, 1.455, 10.51], [-12.591, 1.449, 10.51], [-3.775, 3.63, 10.515], [-11.33, 3.633, 10.504], [-8.809, 3.635, 10.508], [-10.069, 1.454, 10.51], [-2.52, 1.451, 11.616], [-5.036, 1.448, 11.615], [-6.294, 3.63, 11.606], [-1.26, 3.628, 11.612], [-7.546, 1.454, 11.611], [-12.592, 1.451, 11.61], [-11.332, 3.635, 11.605], [-8.811, 3.627, 11.609], [-3.778, 3.628, 11.617], [-10.069, 1.452, 11.611], [-12.232, 3.632, 14.242], [-5.937, 3.632, 14.244], [-8.405, 0.185, 14.773], [-2.112, 0.184, 14.772], [-0.202, 1.43, 14.812], [-6.496, 1.431, 14.814], [-8.886, 2.405, 15.442], [-2.592, 2.404, 15.442], [-4.265, 0.17, 15.597], [-10.559, 0.171, 15.596], [-11.07, 2.307, 16.125], [-4.776, 2.306, 16.128], [-0.415, 3.621, 16.374], [-6.709, 3.621, 16.375], [-1.097, 1.497, 16.881], [-7.392, 1.497, 16.882], [-2.685, 3.686, 17.246], [-8.98, 3.686, 17.246], [-9.633, 1.444, 17.825], [-3.338, 1.444, 17.826], [-11.506, 0.146, 17.815], [-5.211, 0.146, 17.816], [-5.816, 2.375, 18.486], [-12.11, 2.375, 18.486], [-7.381, 0.18, 18.744], [-1.087, 0.18, 18.744], [-7.969, 2.318, 19.368], [-1.674, 2.318, 19.368], [-9.865, 3.625, 19.368], [-3.57, 3.625, 19.369], [-4.244, 1.5, 19.942], [-10.539, 1.5, 19.941], [-5.801, 3.68, 20.35], [-12.096, 3.68, 20.35], [-6.475, 1.445, 20.923], [-0.181, 1.445, 20.923], [-8.371, 0.137, 20.923], [-2.076, 0.137, 20.923], [-2.664, 2.36, 21.548], [-8.958, 2.36, 21.548], [-4.229, 0.195, 21.806], [-10.524, 0.195, 21.805], [-4.834, 2.326, 22.476], [-11.128, 2.326, 22.476], [-6.706, 3.624, 22.466], [-0.412, 3.624, 22.466]]}}, {"contact_face": "(201)", "contact_strains_percent": [2.8, -0.5], "area_angstrom2": 43.9, "formula": "C160H16Co28Si28", "electron_barrier_eV": 4.81, "hole_barrier_eV": 0.48, "interface_energy_J_per_m2": 1.21, "rough_electron_barriers_at_the_semiconductors_upper_and_lower_faces_from_the_field_in_its_middle_eV": [4.89, 4.74], "k_mesh": [6, 4, 1], "largest_force_eV_per_angstrom": 0.29, "relaxation_settled": true, "thickest_mixed_layer_angstrom": 0.0, "contact_atoms": 56, "contact_atoms_over_3.6_angstrom_from_the_semiconductors": 56, "structure_from_the_learned_potential": {"lattice_angstrom": [[0.0, 4.361, 0.0], [-10.071, 0.0, 0.0], [-4.33, 0.646, 38.693]], "species": ["Si", "Co", "Co", "Si", "Si", "Co", "Co", "Si", "Co", "Co", "Si", "Co", "Si", "Si", "Co", "Si", "H", "H", "H", "H", "H", "H", "H", "H", "C", "C", "C", "C", "C", "C", "C", "C", "C", "C", "C", "C", "C", "C", "C", "C", "C", "C", "C", "C", "C", "C", "C", "C", "C", "C", "C", "C", "C", "C", "C", "C", "C", "C", "C", "C", "C", "C", "C", "C", "C", "C", "C", "C", "C", "C", "C", "C", "C", "C", "C", "C", "C", "C", "C", "C", "C", "C", "C", "C", "C", "C", "C", "C", "C", "C", "C", "C", "C", "C", "C", "C", "C", "C", "C", "C", "C", "C", "C", "C", "C", "C", "C", "C", "C", "C", "C", "C", "C", "C", "C", "C", "C", "C", "C", "C", "C", "C", "C", "C", "C", "C", "C", "C", "C", "C", "C", "C", "C", "C", "C", "C", "C", "C", "C", "C", "C", "C", "C", "C", "C", "C", "C", "C", "C", "C", "C", "C", "C", "C", "C", "C", "C", "C", "C", "C", "C", "C", "C", "C", "C", "C", "C", "C", "C", "C", "C", "C", "C", "C", "C", "C", "C", "C", "C", "C", "C", "C", "C", "C", "H", "H", "H", "H", "H", "H", "H", "H", "Si", "Co", "Si", "Si", "Co", "Si", "Co", "Co", "Si", "Co", "Co", "Si", "Si", "Co", "Co", "Si", "Si", "Co", "Co", "Si", "Si", "Co", "Co", "Si", "Si", "Co", "Co", "Si", "Si", "Co", "Co", "Si", "Si", "Co", "Co", "Si", "Si", "Co", "Co", "Si"], "cartesian_positions_angstrom": [[-1.919, 0.983, -16.774], [-6.833, 4.511, -16.809], [-4.244, 1.056, -16.66], [-9.331, 0.162, -16.537], [-7.64, 2.358, -16.429], [-2.674, 3.217, -16.411], [-10.183, 2.281, -16.24], [-5.034, 3.203, -16.141], [-0.854, 4.438, -14.855], [-8.312, 1.047, -14.756], [-5.961, 1.027, -14.668], [-6.713, 3.23, -14.551], [-3.267, 0.14, -14.5], [-1.694, 2.271, -14.47], [-4.029, 2.28, -14.378], [-9.014, 3.198, -14.319], [-3.78, 2.18, -11.616], [-1.248, 2.173, -11.604], [-6.287, 2.188, -11.605], [-10.061, 0.002, -11.602], [-5.036, 4.359, -11.612], [-2.51, -0.002, -11.612], [-7.547, 4.364, -11.601], [-8.8, 2.181, -11.597], [-1.254, 2.176, -10.503], [-6.29, 2.186, -10.505], [-3.773, 2.18, -10.509], [0.006, -0.001, -10.502], [-2.512, 4.357, -10.512], [-5.033, 0.0, -10.511], [-7.548, 4.363, -10.502], [-8.808, 2.184, -10.498], [-3.771, 0.724, -10.026], [-5.029, 2.909, -10.023], [-7.548, 2.91, -10.016], [-2.512, 2.905, -10.022], [0.001, 2.906, -10.014], [-8.808, 0.729, -10.016], [-6.289, 0.731, -10.024], [-1.255, 0.723, -10.018], [-7.551, 2.909, -8.472], [-3.772, 0.731, -8.479], [-5.031, 2.908, -8.478], [-6.288, 0.724, -8.478], [-8.807, 0.724, -8.471], [-1.253, 0.726, -8.476], [0.001, 2.909, -8.471], [-2.516, 2.906, -8.476], [-7.547, 1.453, -7.961], [-6.29, 3.632, -7.96], [-8.811, 3.632, -7.957], [-1.259, 3.635, -7.965], [-10.067, 1.454, -7.963], [-2.511, 1.454, -7.965], [-5.032, 1.455, -7.961], [-3.773, 3.636, -7.966], [-6.285, 3.631, -6.415], [-8.806, 3.635, -6.415], [-7.552, 1.45, -6.417], [-1.254, 3.635, -6.423], [0.001, 1.455, -6.42], [-2.516, 1.456, -6.423], [-5.031, 1.449, -6.418], [-3.769, 3.633, -6.422], [-8.81, 2.18, -5.906], [-7.545, 4.356, -5.902], [-6.29, 2.175, -5.906], [-3.775, 2.18, -5.909], [-10.067, 0.001, -5.91], [-2.512, 0.002, -5.914], [-1.258, 2.183, -5.912], [-5.026, 4.358, -5.905], [-7.549, -0.001, -4.363], [-3.773, 2.18, -4.368], [-8.809, 2.182, -4.366], [-6.292, 2.179, -4.364], [-1.254, 2.181, -4.37], [-5.034, -0.0, -4.365], [0.005, 0.003, -4.37], [-2.514, 0.001, -4.372], [-3.774, 0.726, -3.856], [-5.031, 2.906, -3.856], [-1.255, 0.728, -3.855], [-2.514, 2.907, -3.857], [-8.807, 0.729, -3.855], [0.003, 2.91, -3.856], [-6.291, 0.726, -3.854], [-7.55, 2.908, -3.854], [-3.777, 0.727, -2.313], [-5.036, 2.907, -2.313], [-1.259, 0.727, -2.313], [-2.518, 2.907, -2.313], [-8.812, 0.727, -2.313], [0.0, 2.907, -2.313], [-6.294, 0.727, -2.313], [-7.553, 2.907, -2.313], [-2.518, 1.454, -1.799], [-3.777, 3.634, -1.799], [0.0, 1.454, -1.799], [-1.259, 3.634, -1.799], [-7.553, 1.454, -1.799], [-8.812, 3.634, -1.799], [-5.036, 1.454, -1.799], [-6.294, 3.634, -1.799], [-2.518, 1.454, -0.257], [-3.777, 3.634, -0.257], [0.0, 1.454, -0.257], [-1.259, 3.634, -0.257], [-7.553, 1.454, -0.257], [-8.812, 3.634, -0.257], [-5.036, 1.454, -0.257], [-6.294, 3.634, -0.257], [-1.259, 2.18, 0.257], [-2.518, 4.361, 0.257], [-8.812, 2.18, 0.257], [0.0, 4.361, 0.257], [-6.294, 2.18, 0.257], [-7.553, 4.361, 0.257], [-3.777, 2.18, 0.257], [-5.036, 4.361, 0.257], [-1.259, 2.18, 1.799], [-2.518, 4.361, 1.799], [-8.812, 2.18, 1.799], [0.0, 4.361, 1.799], [-6.294, 2.18, 1.799], [-7.553, 4.361, 1.799], [-3.777, 2.18, 1.799], [-5.036, 4.361, 1.799], [0.0, 2.907, 2.313], [-1.259, 0.727, 2.313], [-7.553, 2.907, 2.313], [-8.812, 0.727, 2.313], [-5.036, 2.907, 2.313], [-6.294, 0.727, 2.313], [-2.518, 2.907, 2.313], [-3.777, 0.727, 2.313], [-0.002, 2.908, 3.857], [-1.259, 0.729, 3.856], [-7.554, 2.909, 3.855], [-8.814, 0.728, 3.856], [-5.037, 2.907, 3.855], [-6.297, 0.73, 3.855], [-2.516, 2.909, 3.855], [-3.778, 0.728, 3.856], [-3.777, 3.634, 4.367], [-2.518, 1.455, 4.369], [-6.295, 3.636, 4.369], [-7.555, 1.456, 4.368], [-5.037, 1.454, 4.366], [-1.26, 3.636, 4.372], [-0.001, 1.454, 4.368], [-8.813, 3.635, 4.368], [-5.034, 1.453, 5.906], [-3.777, 3.635, 5.908], [-7.553, 1.454, 5.908], [-6.295, 3.633, 5.91], [-2.522, 1.454, 5.91], [-1.261, 3.633, 5.914], [-0.001, 1.454, 5.91], [-8.813, 3.636, 5.91], [-2.519, 4.362, 6.425], [-6.293, 2.178, 6.42], [-7.553, 0.001, 6.424], [-5.036, 0.001, 6.421], [-8.812, 2.18, 6.422], [-3.779, 2.182, 6.421], [-10.074, 0.001, 6.426], [-1.261, 2.178, 6.424], [-7.554, 4.361, 7.97], [-6.299, 2.182, 7.968], [-5.04, 0.002, 7.968], [-8.814, 2.18, 7.968], [-2.518, 4.361, 7.975], [-3.779, 2.182, 7.968], [-1.259, 2.18, 7.972], [-10.073, 4.36, 7.974], [-6.297, 0.73, 8.451], [-8.813, 0.729, 8.456], [-2.519, 2.906, 8.453], [-7.557, 2.908, 8.45], [-5.04, 2.908, 8.447], [-3.78, 0.728, 8.453], [-10.072, 2.905, 8.455], [-1.26, 0.728, 8.46], [-6.297, 0.727, 9.55], [-2.52, 2.905, 9.553], [-8.809, 0.734, 9.557], [-7.557, 2.909, 9.548], [-5.037, 2.908, 9.546], [-3.782, 0.725, 9.554], [-0.001, 2.9, 9.555], [-1.259, 0.728, 9.567], [-6.238, 1.66, 12.242], [-1.154, 0.745, 12.295], [-3.495, 0.737, 12.39], [-1.917, 2.966, 12.421], [-8.539, 1.692, 12.467], [-9.291, 3.851, 12.59], [-6.942, 3.871, 12.674], [-4.33, 2.904, 12.774], [-0.148, 1.665, 14.06], [-5.073, 0.746, 14.161], [-2.51, 1.683, 14.33], [-7.614, 0.82, 14.349], [-5.922, 2.988, 14.457], [-0.938, 3.878, 14.579], [-8.419, 2.973, 14.728], [-3.263, 3.809, 14.693], [-4.185, 1.637, 16.064], [-9.138, 0.775, 16.097], [-6.546, 1.688, 16.224], [-1.54, 0.826, 16.308], [-9.972, 3.003, 16.408], [-4.972, 3.868, 16.506], [-2.38, 2.945, 16.652], [-7.325, 3.824, 16.647], [-8.224, 1.647, 18.009], [-3.098, 0.764, 18.042], [-0.504, 1.698, 18.17], [-5.579, 0.82, 18.248], [-3.933, 3.0, 18.366], [-9.008, 3.878, 18.443], [-6.414, 2.943, 18.573], [-1.286, 3.828, 18.604], [-2.186, 1.644, 19.966], [-7.132, 0.766, 19.962], [-4.54, 1.689, 20.109], [-9.61, 0.824, 20.204], [-7.973, 3.008, 20.305], [-2.966, 3.867, 20.391], [-0.375, 2.956, 20.516], [-5.326, 3.818, 20.549]]}, "structure_relaxed_in_r2scan": {"lattice_angstrom": [[0.0, 4.361, 0.0], [-10.071, 0.0, 0.0], [-4.325, 0.648, 38.791]], "species": ["Si", "Co", "Co", "Si", "Si", "Co", "Co", "Si", "Co", "Co", "Si", "Co", "Si", "Si", "Co", "Si", "H", "H", "H", "H", "H", "H", "H", "H", "C", "C", "C", "C", "C", "C", "C", "C", "C", "C", "C", "C", "C", "C", "C", "C", "C", "C", "C", "C", "C", "C", "C", "C", "C", "C", "C", "C", "C", "C", "C", "C", "C", "C", "C", "C", "C", "C", "C", "C", "C", "C", "C", "C", "C", "C", "C", "C", "C", "C", "C", "C", "C", "C", "C", "C", "C", "C", "C", "C", "C", "C", "C", "C", "C", "C", "C", "C", "C", "C", "C", "C", "C", "C", "C", "C", "C", "C", "C", "C", "C", "C", "C", "C", "C", "C", "C", "C", "C", "C", "C", "C", "C", "C", "C", "C", "C", "C", "C", "C", "C", "C", "C", "C", "C", "C", "C", "C", "C", "C", "C", "C", "C", "C", "C", "C", "C", "C", "C", "C", "C", "C", "C", "C", "C", "C", "C", "C", "C", "C", "C", "C", "C", "C", "C", "C", "C", "C", "C", "C", "C", "C", "C", "C", "C", "C", "C", "C", "C", "C", "C", "C", "C", "C", "C", "C", "C", "C", "C", "C", "H", "H", "H", "H", "H", "H", "H", "H", "Si", "Co", "Si", "Si", "Co", "Si", "Co", "Co", "Si", "Co", "Co", "Si", "Si", "Co", "Co", "Si", "Si", "Co", "Co", "Si", "Si", "Co", "Co", "Si", "Si", "Co", "Co", "Si", "Si", "Co", "Co", "Si", "Si", "Co", "Co", "Si", "Si", "Co", "Co", "Si"], "cartesian_positions_angstrom": [[-1.903, 0.967, -16.835], [-6.838, 4.51, -16.838], [-4.234, 1.056, -16.689], [-9.313, 0.15, -16.601], [-7.646, 2.362, -16.486], [-2.68, 3.196, -16.446], [-10.154, 2.261, -16.299], [-5.037, 3.198, -16.202], [-0.837, 4.438, -14.908], [-8.316, 1.064, -14.8], [-5.975, 1.035, -14.75], [-6.713, 3.233, -14.586], [-3.243, 0.135, -14.584], [-1.65, 2.265, -14.549], [-4.022, 2.273, -14.437], [-9.014, 3.209, -14.345], [-3.78, 2.184, -11.629], [-1.269, 2.187, -11.61], [-6.298, 2.179, -11.616], [-10.083, 0.007, -11.606], [-5.041, 4.363, -11.617], [-2.518, 0.008, -11.62], [-7.557, 4.362, -11.607], [-8.816, 2.176, -11.6], [-1.268, 2.188, -10.508], [-6.294, 2.181, -10.512], [-3.778, 2.182, -10.52], [-0.008, 0.005, -10.506], [-2.522, 4.367, -10.518], [-5.037, 0.002, -10.515], [-7.555, 4.363, -10.505], [-8.816, 2.18, -10.498], [-3.78, 0.732, -10.03], [-5.035, 2.909, -10.026], [-7.552, 2.908, -10.022], [-2.527, 2.916, -10.026], [-0.007, 2.911, -10.021], [-8.818, 0.724, -10.019], [-6.293, 0.728, -10.023], [-1.266, 0.734, -10.024], [-7.561, 2.91, -8.472], [-3.78, 0.727, -8.48], [-5.038, 2.909, -8.474], [-6.301, 0.729, -8.473], [-8.815, 0.731, -8.471], [-1.261, 0.729, -8.476], [-0.007, 2.908, -8.473], [-2.522, 2.906, -8.476], [-7.558, 1.458, -7.957], [-6.299, 3.636, -7.962], [-8.82, 3.639, -7.96], [-1.266, 3.636, -7.961], [-10.074, 1.455, -7.957], [-2.522, 1.453, -7.964], [-5.038, 1.454, -7.968], [-3.779, 3.636, -7.965], [-6.297, 3.638, -6.422], [-8.816, 3.637, -6.421], [-7.555, 1.461, -6.419], [-1.262, 3.634, -6.422], [-0.002, 1.455, -6.419], [-2.522, 1.452, -6.424], [-5.037, 1.459, -6.428], [-3.778, 3.636, -6.425], [-8.816, 2.185, -5.906], [-7.557, 4.366, -5.913], [-6.294, 2.185, -5.908], [-3.778, 2.183, -5.906], [-10.076, 0.002, -5.905], [-2.52, -0.0, -5.905], [-1.264, 2.18, -5.906], [-5.037, 4.366, -5.913], [-7.553, -0.0, -4.369], [-3.777, 2.184, -4.361], [-8.812, 2.18, -4.364], [-6.294, 2.181, -4.364], [-1.261, 2.181, -4.363], [-5.038, 0.002, -4.369], [0.001, -0.0, -4.362], [-2.521, 0.004, -4.362], [-3.781, 0.729, -3.851], [-5.037, 2.911, -3.851], [-1.259, 0.728, -3.852], [-2.518, 2.912, -3.85], [-8.811, 0.728, -3.851], [-0.0, 2.907, -3.851], [-6.295, 0.728, -3.852], [-7.552, 2.908, -3.851], [-3.777, 0.727, -2.313], [-5.036, 2.907, -2.313], [-1.259, 0.727, -2.313], [-2.518, 2.907, -2.313], [-8.812, 0.727, -2.313], [0.0, 2.907, -2.313], [-6.294, 0.727, -2.313], [-7.553, 2.907, -2.313], [-2.518, 1.454, -1.799], [-3.777, 3.634, -1.799], [0.0, 1.454, -1.799], [-1.259, 3.634, -1.799], [-7.553, 1.454, -1.799], [-8.812, 3.634, -1.799], [-5.036, 1.454, -1.799], [-6.294, 3.634, -1.799], [-2.518, 1.454, -0.257], [-3.777, 3.634, -0.257], [0.0, 1.454, -0.257], [-1.259, 3.634, -0.257], [-7.553, 1.454, -0.257], [-8.812, 3.634, -0.257], [-5.036, 1.454, -0.257], [-6.294, 3.634, -0.257], [-1.259, 2.18, 0.257], [-2.518, 4.361, 0.257], [-8.812, 2.18, 0.257], [0.0, 4.361, 0.257], [-6.294, 2.18, 0.257], [-7.553, 4.361, 0.257], [-3.777, 2.18, 0.257], [-5.036, 4.361, 0.257], [-1.259, 2.18, 1.799], [-2.518, 4.361, 1.799], [-8.812, 2.18, 1.799], [0.0, 4.361, 1.799], [-6.294, 2.18, 1.799], [-7.553, 4.361, 1.799], [-3.777, 2.18, 1.799], [-5.036, 4.361, 1.799], [0.0, 2.907, 2.313], [-1.259, 0.727, 2.313], [-7.553, 2.907, 2.313], [-8.812, 0.727, 2.313], [-5.036, 2.907, 2.313], [-6.294, 0.727, 2.313], [-2.518, 2.907, 2.313], [-3.777, 0.727, 2.313], [-0.002, 2.907, 3.851], [-1.258, 0.724, 3.852], [-7.554, 2.903, 3.852], [-8.812, 0.724, 3.851], [-5.032, 2.905, 3.852], [-6.295, 0.724, 3.851], [-2.52, 2.903, 3.853], [-3.777, 0.726, 3.85], [-3.775, 3.635, 4.368], [-2.518, 1.45, 4.366], [-6.293, 3.632, 4.362], [-7.553, 1.45, 4.367], [-5.036, 1.452, 4.368], [-1.262, 3.633, 4.366], [0.0, 1.453, 4.366], [-8.813, 3.632, 4.367], [-5.038, 1.452, 5.911], [-3.774, 3.629, 5.911], [-7.55, 1.453, 5.909], [-6.296, 3.634, 5.905], [-2.517, 1.453, 5.909], [-1.259, 3.631, 5.91], [-0.0, 1.454, 5.91], [-8.813, 3.631, 5.91], [-2.516, 4.36, 6.42], [-6.295, 2.183, 6.423], [-7.555, -0.001, 6.417], [-5.034, -0.003, 6.416], [-8.81, 2.178, 6.422], [-3.777, 2.176, 6.425], [-10.072, -0.0, 6.418], [-1.258, 2.178, 6.425], [-7.553, 4.366, 7.962], [-6.288, 2.179, 7.969], [-5.029, -0.001, 7.961], [-8.811, 2.179, 7.97], [-2.518, 4.356, 7.968], [-3.773, 2.175, 7.97], [-1.259, 2.176, 7.974], [-10.07, 4.359, 7.968], [-6.289, 0.722, 8.449], [-8.813, 0.725, 8.458], [-2.517, 2.905, 8.461], [-7.55, 2.911, 8.452], [-5.029, 2.908, 8.458], [-3.774, 0.723, 8.459], [-10.071, 2.907, 8.459], [-1.259, 0.722, 8.455], [-6.293, 0.719, 9.55], [-2.52, 2.901, 9.562], [-8.811, 0.725, 9.562], [-7.55, 2.914, 9.554], [-5.03, 2.914, 9.559], [-3.779, 0.724, 9.561], [-0.002, 2.904, 9.562], [-1.262, 0.723, 9.564], [-6.242, 1.674, 12.262], [-1.162, 0.739, 12.349], [-3.535, 0.732, 12.464], [-1.942, 2.963, 12.499], [-8.543, 1.698, 12.5], [-9.281, 3.861, 12.666], [-6.94, 3.89, 12.715], [-4.348, 2.905, 12.821], [-0.148, 1.664, 14.115], [-5.102, 0.727, 14.213], [-2.505, 1.662, 14.359], [-7.61, 0.827, 14.4], [-5.943, 2.978, 14.515], [-0.951, 3.883, 14.601], [-8.417, 2.976, 14.752], [-3.283, 3.794, 14.748], [-4.192, 1.63, 16.111], [-9.15, 0.776, 16.128], [-6.555, 1.671, 16.285], [-1.533, 0.825, 16.356], [-9.974, 3.006, 16.449], [-4.982, 3.848, 16.542], [-2.36, 2.946, 16.682], [-7.336, 3.815, 16.704], [-8.222, 1.644, 18.053], [-3.113, 0.766, 18.072], [-0.501, 1.689, 18.22], [-5.576, 0.816, 18.3], [-3.935, 2.996, 18.402], [-9.01, 3.87, 18.482], [-6.398, 2.946, 18.63], [-1.289, 3.824, 18.648], [-2.175, 1.635, 19.998], [-7.15, 0.766, 20.02], [-4.528, 1.669, 20.161], [-9.608, 0.826, 20.253], [-7.978, 3.006, 20.346], [-2.956, 3.853, 20.417], [-0.361, 2.957, 20.575], [-5.318, 3.81, 20.591]]}}, {"contact_face": "(100)", "contact_strains_percent": [-0.5, -4.3], "area_angstrom2": 54.9, "formula": "C200H20Co42Si42", "electron_barrier_eV": 4.82, "hole_barrier_eV": 0.47, "interface_energy_J_per_m2": 1.0, "rough_electron_barriers_at_the_semiconductors_upper_and_lower_faces_from_the_field_in_its_middle_eV": [4.77, 4.87], "k_mesh": [6, 2, 1], "largest_force_eV_per_angstrom": 0.152, "relaxation_settled": true, "thickest_mixed_layer_angstrom": 0.0, "contact_atoms": 84, "contact_atoms_over_3.6_angstrom_from_the_semiconductors": 84, "structure_from_the_learned_potential": {"lattice_angstrom": [[0.0, 4.361, 0.0], [-12.589, 0.0, 0.0], [-2.614, -0.586, 40.815]], "species": ["Co", "Co", "Co", "Si", "Si", "Si", "Co", "Co", "Co", "Si", "Si", "Si", "Co", "Co", "Co", "Si", "Si", "Si", "Co", "Co", "Co", "Si", "Si", "Si", "H", "H", "H", "H", "H", "H", "H", "H", "H", "H", "C", "C", "C", "C", "C", "C", "C", "C", "C", "C", "C", "C", "C", "C", "C", "C", "C", "C", "C", "C", "C", "C", "C", "C", "C", "C", "C", "C", "C", "C", "C", "C", "C", "C", "C", "C", "C", "C", "C", "C", "C", "C", "C", "C", "C", "C", "C", "C", "C", "C", "C", "C", "C", "C", "C", "C", "C", "C", "C", "C", "C", "C", "C", "C", "C", "C", "C", "C", "C", "C", "C", "C", "C", "C", "C", "C", "C", "C", "C", "C", "C", "C", "C", "C", "C", "C", "C", "C", "C", "C", "C", "C", "C", "C", "C", "C", "C", "C", "C", "C", "C", "C", "C", "C", "C", "C", "C", "C", "C", "C", "C", "C", "C", "C", "C", "C", "C", "C", "C", "C", "C", "C", "C", "C", "C", "C", "C", "C", "C", "C", "C", "C", "C", "C", "C", "C", "C", "C", "C", "C", "C", "C", "C", "C", "C", "C", "C", "C", "C", "C", "C", "C", "C", "C", "C", "C", "C", "C", "C", "C", "C", "C", "C", "C", "C", "C", "C", "C", "C", "C", "C", "C", "C", "C", "C", "C", "C", "C", "C", "C", "C", "C", "C", "C", "C", "C", "C", "C", "C", "C", "C", "C", "C", "C", "C", "C", "C", "C", "C", "C", "H", "H", "H", "H", "H", "H", "H", "H", "H", "H", "Si", "Si", "Si", "Co", "Co", "Co", "Si", "Si", "Si", "Co", "Co", "Co", "Si", "Si", "Si", "Co", "Co", "Co", "Si", "Si", "Si", "Co", "Co", "Co", "Co", "Co", "Co", "Si", "Si", "Si", "Si", "Si", "Si", "Co", "Co", "Co", "Co", "Co", "Co", "Si", "Si", "Si", "Si", "Si", "Si", "Co", "Co", "Co", "Co", "Co", "Co", "Si", "Si", "Si", "Si", "Si", "Si", "Co", "Co", "Co"], "cartesian_positions_angstrom": [[-11.704, 3.073, -15.417], [-3.312, 3.072, -15.417], [-7.507, 3.072, -15.415], [-1.25, 3.958, -15.322], [-9.641, 3.958, -15.32], [-5.446, 3.958, -15.318], [-1.226, 1.824, -14.505], [-9.618, 1.824, -14.502], [-5.422, 1.824, -14.499], [-11.753, 0.945, -14.495], [-3.362, 0.945, -14.491], [-7.558, 0.945, -14.488], [-2.091, 3.957, -13.212], [-10.484, 3.958, -13.212], [-6.288, 3.956, -13.206], [0.033, 3.09, -12.928], [-4.164, 3.09, -12.916], [-8.361, 3.09, -12.916], [-0.006, 0.918, -12.364], [-4.198, 0.919, -12.354], [-8.4, 0.918, -12.354], [-2.106, 1.75, -12.294], [-10.502, 1.749, -12.293], [-6.304, 1.746, -12.288], [0.005, 2.901, -9.546], [-1.248, 0.726, -9.545], [-5.032, 2.908, -9.544], [-3.78, 0.731, -9.548], [-8.802, 0.736, -9.548], [-6.293, 0.724, -9.545], [-7.547, 2.912, -9.547], [-10.07, 2.911, -9.542], [-2.519, 2.903, -9.549], [-11.332, 0.723, -9.547], [-1.257, 0.725, -8.444], [-12.588, 2.904, -8.445], [-5.038, 2.907, -8.443], [-6.293, 0.728, -8.446], [-2.515, 2.905, -8.448], [-7.551, 2.91, -8.446], [-8.808, 0.734, -8.442], [-3.776, 0.723, -8.442], [-10.067, 2.909, -8.441], [-11.33, 0.726, -8.447], [-1.258, 3.633, -7.962], [-2.516, 1.452, -7.962], [-5.034, 1.453, -7.958], [-7.548, 1.458, -7.957], [-3.775, 3.629, -7.964], [-10.072, 1.454, -7.962], [0.001, 1.451, -7.958], [-6.294, 3.636, -7.959], [-8.808, 3.64, -7.961], [-11.33, 3.633, -7.962], [-2.521, 1.451, -6.416], [-5.034, 1.456, -6.416], [-7.552, 1.454, -6.414], [-1.255, 3.634, -6.42], [-0.002, 1.459, -6.416], [-6.295, 3.633, -6.417], [-3.777, 3.633, -6.422], [-10.067, 1.451, -6.419], [-8.812, 3.635, -6.417], [-11.328, 3.629, -6.416], [-6.293, 2.18, -5.902], [-3.777, 2.182, -5.901], [-1.263, 2.182, -5.908], [-5.034, 0.0, -5.906], [-10.071, 4.36, -5.9], [-11.326, 2.174, -5.903], [0.003, 0.003, -5.908], [-2.516, -0.005, -5.906], [-7.553, 0.0, -5.901], [-8.812, 2.181, -5.903], [-6.29, 2.176, -4.361], [-1.263, 2.18, -4.367], [-7.552, -0.0, -4.361], [-5.034, -0.002, -4.362], [-11.332, 2.178, -4.361], [-10.069, 0.004, -4.359], [-3.774, 2.184, -4.362], [-2.516, 4.363, -4.363], [-12.591, -0.001, -4.367], [-8.811, 2.177, -4.361], [-3.776, 0.731, -3.853], [-5.033, 2.905, -3.849], [-1.258, 0.728, -3.849], [-2.518, 2.909, -3.85], [-11.332, 0.724, -3.85], [-0.003, 2.906, -3.851], [-8.808, 0.725, -3.848], [-10.071, 2.908, -3.853], [-6.293, 0.723, -3.849], [-7.55, 2.906, -3.852], [-3.777, 0.727, -2.313], [-5.036, 2.907, -2.313], [-1.259, 0.727, -2.313], [-2.518, 2.907, -2.313], [-11.33, 0.727, -2.313], [0.0, 2.907, -2.313], [-8.812, 0.727, -2.313], [-10.071, 2.907, -2.313], [-6.294, 0.727, -2.313], [-7.553, 2.907, -2.313], [-2.518, 1.454, -1.799], [-3.777, 3.634, -1.799], [0.0, 1.454, -1.799], [-1.259, 3.634, -1.799], [-10.071, 1.454, -1.799], [-11.33, 3.634, -1.799], [-7.553, 1.454, -1.799], [-8.812, 3.634, -1.799], [-5.036, 1.454, -1.799], [-6.294, 3.634, -1.799], [-2.518, 1.454, -0.257], [-3.777, 3.634, -0.257], [0.0, 1.454, -0.257], [-1.259, 3.634, -0.257], [-10.071, 1.454, -0.257], [-11.33, 3.634, -0.257], [-7.553, 1.454, -0.257], [-8.812, 3.634, -0.257], [-5.036, 1.454, -0.257], [-6.294, 3.634, -0.257], [-1.259, 2.18, 0.257], [-2.518, 4.361, 0.257], [-11.33, 2.18, 0.257], [0.0, 4.361, 0.257], [-8.812, 2.18, 0.257], [-10.071, 4.361, 0.257], [-6.294, 2.18, 0.257], [-7.553, 4.361, 0.257], [-3.777, 2.18, 0.257], [-5.036, 4.361, 0.257], [-1.259, 2.18, 1.799], [-2.518, 4.361, 1.799], [-11.33, 2.18, 1.799], [0.0, 4.361, 1.799], [-8.812, 2.18, 1.799], [-10.071, 4.361, 1.799], [-6.294, 2.18, 1.799], [-7.553, 4.361, 1.799], [-3.777, 2.18, 1.799], [-5.036, 4.361, 1.799], [0.0, 2.907, 2.313], [-1.259, 0.727, 2.313], [-10.071, 2.907, 2.313], [-11.33, 0.727, 2.313], [-7.553, 2.907, 2.313], [-8.812, 0.727, 2.313], [-5.036, 2.907, 2.313], [-6.294, 0.727, 2.313], [-2.518, 2.907, 2.313], [-3.777, 0.727, 2.313], [0.0, 2.907, 3.85], [-1.258, 0.725, 3.85], [-10.072, 2.91, 3.849], [-11.328, 0.728, 3.851], [-7.551, 2.908, 3.85], [-8.814, 0.726, 3.851], [-5.038, 2.907, 3.85], [-6.297, 0.729, 3.85], [-2.517, 2.908, 3.85], [-3.776, 0.727, 3.849], [-8.812, 3.632, 4.365], [-1.258, 3.634, 4.367], [-7.556, 1.455, 4.365], [-6.294, 3.636, 4.367], [-10.07, 1.458, 4.366], [-11.331, 3.635, 4.366], [-2.517, 1.453, 4.365], [0.0, 1.454, 4.368], [-3.777, 3.634, 4.365], [-5.037, 1.452, 4.366], [-1.257, 3.633, 5.908], [-6.299, 3.632, 5.908], [-10.071, 1.455, 5.907], [-11.33, 3.633, 5.906], [-8.812, 3.636, 5.906], [-7.555, 1.455, 5.904], [-12.591, 1.454, 5.908], [-2.517, 1.454, 5.906], [-5.035, 1.452, 5.906], [-3.778, 3.634, 5.907], [-12.587, 4.361, 6.421], [-10.072, 4.361, 6.421], [-7.555, 4.364, 6.422], [-2.518, 4.36, 6.418], [-5.038, -0.001, 6.417], [-11.332, 2.18, 6.422], [-6.294, 2.177, 6.422], [-1.26, 2.18, 6.423], [-3.776, 2.179, 6.42], [-8.812, 2.182, 6.422], [-0.001, 4.359, 7.959], [-6.293, 2.18, 7.962], [-2.52, 4.359, 7.958], [-1.258, 2.179, 7.962], [-10.073, 4.361, 7.962], [-11.33, 2.18, 7.961], [-5.034, 4.36, 7.955], [-7.55, 4.358, 7.962], [-3.779, 2.18, 7.959], [-8.814, 2.176, 7.962], [-12.588, 2.906, 8.475], [-1.26, 0.724, 8.472], [-2.518, 2.906, 8.472], [-3.778, 0.726, 8.473], [-5.035, 2.909, 8.473], [-6.29, 0.725, 8.473], [-11.333, 0.727, 8.476], [-8.811, 0.722, 8.476], [-7.555, 2.903, 8.476], [-10.07, 2.906, 8.476], [-11.324, 0.723, 10.021], [-12.586, 2.902, 10.018], [-5.036, 2.907, 10.017], [-1.252, 0.729, 10.019], [-6.297, 0.725, 10.017], [-3.779, 0.73, 10.018], [-7.554, 2.904, 10.022], [-2.516, 2.906, 10.02], [-10.072, 2.903, 10.022], [-8.816, 0.724, 10.022], [-6.294, 3.632, 10.503], [-3.776, 3.636, 10.497], [-11.33, 3.63, 10.507], [-2.515, 1.451, 10.5], [-1.255, 3.635, 10.498], [-5.04, 1.453, 10.502], [-12.581, 1.451, 10.51], [-7.556, 1.45, 10.508], [-10.071, 1.451, 10.515], [-8.813, 3.63, 10.507], [-6.288, 3.629, 11.603], [-11.332, 3.63, 11.606], [-3.779, 3.636, 11.6], [-2.511, 1.448, 11.601], [0.012, 1.454, 11.611], [-7.556, 1.45, 11.608], [-5.038, 1.457, 11.603], [-10.071, 1.452, 11.616], [-1.254, 3.636, 11.602], [-8.813, 3.626, 11.614], [-6.818, 2.569, 14.336], [-11.016, 2.571, 14.336], [-2.624, 2.566, 14.34], [-8.911, 3.4, 14.396], [-0.523, 3.4, 14.402], [-4.715, 3.399, 14.406], [-8.876, 1.23, 14.954], [-0.482, 1.23, 14.96], [-4.679, 1.229, 14.964], [-10.998, 0.362, 15.25], [-6.802, 0.362, 15.251], [-2.606, 0.361, 15.253], [-8.075, 3.372, 16.532], [-12.271, 3.372, 16.534], [-3.878, 3.371, 16.538], [-10.133, 2.491, 16.544], [-5.938, 2.491, 16.547], [-1.741, 2.49, 16.548], [-10.156, 0.359, 17.362], [-5.962, 0.358, 17.364], [-1.764, 0.359, 17.364], [-12.219, 1.243, 17.46], [-8.024, 1.244, 17.46], [-3.828, 1.243, 17.461], [-4.7, 3.421, 18.734], [-8.896, 3.421, 18.733], [-0.503, 3.421, 18.733], [-6.758, 2.544, 18.784], [-10.953, 2.544, 18.783], [-2.561, 2.543, 18.784], [-4.661, 1.196, 19.607], [-8.857, 1.196, 19.606], [-0.464, 1.196, 19.606], [-6.8, 0.312, 19.681], [-10.995, 0.312, 19.681], [-2.603, 0.312, 19.681], [-5.927, 2.492, 20.957], [-10.123, 2.492, 20.957], [-1.73, 2.492, 20.957], [-8.066, 3.374, 21.017], [-12.262, 3.374, 21.017], [-3.87, 3.374, 21.017], [-5.967, 0.357, 21.843], [-10.163, 0.357, 21.843], [-1.77, 0.357, 21.843], [-8.026, 1.238, 21.902], [-12.221, 1.238, 21.902], [-3.83, 1.238, 21.901], [-4.702, 3.419, 23.179], [-8.898, 3.419, 23.18], [-0.505, 3.419, 23.179], [-6.76, 2.536, 23.254], [-10.955, 2.536, 23.255], [-2.563, 2.536, 23.253], [-4.658, 1.189, 24.076], [-8.854, 1.189, 24.078], [-0.461, 1.189, 24.077], [-6.797, 0.31, 24.127], [-10.992, 0.31, 24.128], [-2.6, 0.31, 24.126]]}, "structure_relaxed_in_r2scan": {"lattice_angstrom": [[0.0, 4.361, 0.0], [-12.589, 0.0, 0.0], [-2.621, -0.591, 40.858]], "species": ["Co", "Co", "Co", "Si", "Si", "Si", "Co", "Co", "Co", "Si", "Si", "Si", "Co", "Co", "Co", "Si", "Si", "Si", "Co", "Co", "Co", "Si", "Si", "Si", "H", "H", "H", "H", "H", "H", "H", "H", "H", "H", "C", "C", "C", "C", "C", "C", "C", "C", "C", "C", "C", "C", "C", "C", "C", "C", "C", "C", "C", "C", "C", "C", "C", "C", "C", "C", "C", "C", "C", "C", "C", "C", "C", "C", "C", "C", "C", "C", "C", "C", "C", "C", "C", "C", "C", "C", "C", "C", "C", "C", "C", "C", "C", "C", "C", "C", "C", "C", "C", "C", "C", "C", "C", "C", "C", "C", "C", "C", "C", "C", "C", "C", "C", "C", "C", "C", "C", "C", "C", "C", "C", "C", "C", "C", "C", "C", "C", "C", "C", "C", "C", "C", "C", "C", "C", "C", "C", "C", "C", "C", "C", "C", "C", "C", "C", "C", "C", "C", "C", "C", "C", "C", "C", "C", "C", "C", "C", "C", "C", "C", "C", "C", "C", "C", "C", "C", "C", "C", "C", "C", "C", "C", "C", "C", "C", "C", "C", "C", "C", "C", "C", "C", "C", "C", "C", "C", "C", "C", "C", "C", "C", "C", "C", "C", "C", "C", "C", "C", "C", "C", "C", "C", "C", "C", "C", "C", "C", "C", "C", "C", "C", "C", "C", "C", "C", "C", "C", "C", "C", "C", "C", "C", "C", "C", "C", "C", "C", "C", "C", "C", "C", "C", "C", "C", "C", "C", "C", "C", "C", "C", "H", "H", "H", "H", "H", "H", "H", "H", "H", "H", "Si", "Si", "Si", "Co", "Co", "Co", "Si", "Si", "Si", "Co", "Co", "Co", "Si", "Si", "Si", "Co", "Co", "Co", "Si", "Si", "Si", "Co", "Co", "Co", "Co", "Co", "Co", "Si", "Si", "Si", "Si", "Si", "Si", "Co", "Co", "Co", "Co", "Co", "Co", "Si", "Si", "Si", "Si", "Si", "Si", "Co", "Co", "Co", "Co", "Co", "Co", "Si", "Si", "Si", "Si", "Si", "Si", "Co", "Co", "Co"], "cartesian_positions_angstrom": [[-11.701, 3.073, -15.412], [-3.31, 3.073, -15.411], [-7.505, 3.073, -15.41], [-1.245, 3.958, -15.347], [-9.636, 3.958, -15.346], [-5.441, 3.958, -15.345], [-1.218, 1.826, -14.498], [-9.61, 1.826, -14.497], [-5.414, 1.825, -14.495], [-11.748, 0.944, -14.517], [-3.356, 0.944, -14.515], [-7.552, 0.944, -14.514], [-2.095, 3.952, -13.218], [-10.488, 3.953, -13.218], [-6.292, 3.952, -13.215], [0.033, 3.095, -12.938], [-4.164, 3.095, -12.935], [-8.36, 3.094, -12.935], [-0.016, 0.915, -12.364], [-4.211, 0.915, -12.359], [-8.41, 0.915, -12.359], [-2.114, 1.746, -12.338], [-10.507, 1.746, -12.338], [-6.311, 1.746, -12.334], [-0.002, 2.909, -9.559], [-1.254, 0.727, -9.56], [-5.035, 2.904, -9.563], [-3.779, 0.726, -9.565], [-8.811, 0.726, -9.568], [-6.296, 0.724, -9.559], [-7.552, 2.905, -9.562], [-10.07, 2.911, -9.559], [-2.52, 2.915, -9.561], [-11.332, 0.726, -9.558], [-1.258, 0.728, -8.456], [-12.588, 2.908, -8.457], [-5.035, 2.908, -8.461], [-6.292, 0.728, -8.457], [-2.517, 2.909, -8.459], [-7.553, 2.907, -8.46], [-8.81, 0.725, -8.46], [-3.777, 0.729, -8.458], [-10.071, 2.907, -8.457], [-11.33, 0.726, -8.455], [-1.257, 3.635, -7.972], [-2.518, 1.456, -7.971], [-5.035, 1.456, -7.97], [-7.552, 1.453, -7.973], [-3.777, 3.636, -7.972], [-10.068, 1.453, -7.973], [0.001, 1.455, -7.97], [-6.294, 3.635, -7.973], [-8.812, 3.633, -7.974], [-11.329, 3.634, -7.971], [-2.517, 1.455, -6.423], [-5.035, 1.453, -6.424], [-7.554, 1.454, -6.425], [-1.258, 3.633, -6.424], [-0.0, 1.454, -6.423], [-6.295, 3.635, -6.426], [-3.776, 3.634, -6.423], [-10.07, 1.453, -6.424], [-8.812, 3.634, -6.426], [-11.328, 3.634, -6.425], [-6.294, 2.18, -5.91], [-3.777, 2.18, -5.909], [-1.259, 2.18, -5.909], [-5.035, -0.0, -5.908], [-10.07, 4.361, -5.909], [-11.33, 2.181, -5.91], [0.002, 0.0, -5.908], [-2.516, 0.002, -5.91], [-7.554, 0.001, -5.91], [-8.812, 2.181, -5.911], [-6.295, 2.18, -4.368], [-1.26, 2.18, -4.368], [-7.554, 0.002, -4.367], [-5.038, -0.0, -4.367], [-11.33, 2.18, -4.367], [-10.071, 0.002, -4.366], [-3.779, 2.18, -4.366], [-2.519, 4.362, -4.366], [-12.587, 0.001, -4.366], [-8.813, 2.18, -4.37], [-3.779, 0.726, -3.853], [-5.038, 2.908, -3.852], [-1.258, 0.727, -3.855], [-2.518, 2.907, -3.853], [-11.33, 0.728, -3.852], [-0.001, 2.908, -3.855], [-8.813, 0.729, -3.852], [-10.071, 2.908, -3.854], [-6.295, 0.728, -3.853], [-7.554, 2.908, -3.855], [-3.777, 0.727, -2.313], [-5.036, 2.907, -2.313], [-1.259, 0.727, -2.313], [-2.518, 2.907, -2.313], [-11.33, 0.727, -2.313], [0.0, 2.907, -2.313], [-8.812, 0.727, -2.313], [-10.071, 2.907, -2.313], [-6.294, 0.727, -2.313], [-7.553, 2.907, -2.313], [-2.518, 1.454, -1.799], [-3.777, 3.634, -1.799], [0.0, 1.454, -1.799], [-1.259, 3.634, -1.799], [-10.071, 1.454, -1.799], [-11.33, 3.634, -1.799], [-7.553, 1.454, -1.799], [-8.812, 3.634, -1.799], [-5.036, 1.454, -1.799], [-6.294, 3.634, -1.799], [-2.518, 1.454, -0.257], [-3.777, 3.634, -0.257], [0.0, 1.454, -0.257], [-1.259, 3.634, -0.257], [-10.071, 1.454, -0.257], [-11.33, 3.634, -0.257], [-7.553, 1.454, -0.257], [-8.812, 3.634, -0.257], [-5.036, 1.454, -0.257], [-6.294, 3.634, -0.257], [-1.259, 2.18, 0.257], [-2.518, 4.361, 0.257], [-11.33, 2.18, 0.257], [0.0, 4.361, 0.257], [-8.812, 2.18, 0.257], [-10.071, 4.361, 0.257], [-6.294, 2.18, 0.257], [-7.553, 4.361, 0.257], [-3.777, 2.18, 0.257], [-5.036, 4.361, 0.257], [-1.259, 2.18, 1.799], [-2.518, 4.361, 1.799], [-11.33, 2.18, 1.799], [0.0, 4.361, 1.799], [-8.812, 2.18, 1.799], [-10.071, 4.361, 1.799], [-6.294, 2.18, 1.799], [-7.553, 4.361, 1.799], [-3.777, 2.18, 1.799], [-5.036, 4.361, 1.799], [0.0, 2.907, 2.313], [-1.259, 0.727, 2.313], [-10.071, 2.907, 2.313], [-11.33, 0.727, 2.313], [-7.553, 2.907, 2.313], [-8.812, 0.727, 2.313], [-5.036, 2.907, 2.313], [-6.294, 0.727, 2.313], [-2.518, 2.907, 2.313], [-3.777, 0.727, 2.313], [0.0, 2.906, 3.853], [-1.259, 0.726, 3.853], [-10.07, 2.907, 3.852], [-11.329, 0.727, 3.853], [-7.553, 2.907, 3.853], [-8.811, 0.726, 3.853], [-5.036, 2.906, 3.854], [-6.294, 0.726, 3.853], [-2.518, 2.906, 3.852], [-3.777, 0.726, 3.854], [-8.812, 3.633, 4.367], [-1.259, 3.633, 4.367], [-7.552, 1.453, 4.368], [-6.294, 3.634, 4.367], [-10.069, 1.454, 4.368], [-11.329, 3.633, 4.365], [-2.518, 1.453, 4.366], [-0.0, 1.453, 4.367], [-3.776, 3.633, 4.365], [-5.036, 1.453, 4.367], [-1.258, 3.632, 5.908], [-6.295, 3.632, 5.908], [-10.07, 1.452, 5.908], [-11.33, 3.632, 5.906], [-8.812, 3.633, 5.908], [-7.553, 1.453, 5.91], [-12.588, 1.452, 5.907], [-2.518, 1.452, 5.907], [-5.036, 1.452, 5.908], [-3.776, 3.631, 5.906], [-12.588, 4.359, 6.421], [-10.072, 4.359, 6.421], [-7.553, 4.359, 6.422], [-2.518, 4.359, 6.42], [-5.035, -0.002, 6.42], [-11.329, 2.179, 6.42], [-6.294, 2.18, 6.422], [-1.259, 2.178, 6.419], [-3.777, 2.178, 6.421], [-8.812, 2.179, 6.422], [0.001, 4.358, 7.962], [-6.295, 2.178, 7.963], [-2.517, 4.359, 7.962], [-1.259, 2.179, 7.961], [-10.071, 4.358, 7.962], [-11.328, 2.178, 7.961], [-5.037, 4.358, 7.962], [-7.554, 4.358, 7.964], [-3.778, 2.177, 7.963], [-8.813, 2.177, 7.964], [-12.588, 2.904, 8.475], [-1.258, 0.725, 8.475], [-2.518, 2.904, 8.476], [-3.777, 0.723, 8.477], [-5.036, 2.904, 8.478], [-6.296, 0.724, 8.476], [-11.329, 0.725, 8.475], [-8.812, 0.723, 8.475], [-7.554, 2.905, 8.476], [-10.07, 2.906, 8.476], [-11.327, 0.726, 10.022], [-12.587, 2.907, 10.022], [-5.039, 2.904, 10.024], [-1.26, 0.726, 10.023], [-6.295, 0.723, 10.023], [-3.781, 0.725, 10.025], [-7.552, 2.903, 10.025], [-2.521, 2.906, 10.026], [-10.068, 2.905, 10.024], [-8.809, 0.724, 10.024], [-6.296, 3.632, 10.514], [-3.781, 3.632, 10.511], [-11.327, 3.633, 10.506], [-2.521, 1.451, 10.509], [-1.258, 3.632, 10.505], [-5.039, 1.451, 10.514], [-12.588, 1.452, 10.506], [-7.551, 1.45, 10.513], [-10.067, 1.451, 10.51], [-8.809, 3.632, 10.511], [-6.295, 3.637, 11.616], [-11.328, 3.637, 11.607], [-3.787, 3.631, 11.616], [-2.522, 1.448, 11.611], [-0.001, 1.451, 11.608], [-7.558, 1.449, 11.615], [-5.043, 1.452, 11.617], [-10.066, 1.451, 11.612], [-1.254, 3.631, 11.612], [-8.809, 3.632, 11.62], [-6.829, 2.573, 14.368], [-11.027, 2.573, 14.367], [-2.634, 2.572, 14.372], [-8.928, 3.404, 14.388], [-0.537, 3.404, 14.393], [-4.731, 3.404, 14.394], [-8.879, 1.224, 14.966], [-0.487, 1.224, 14.969], [-4.683, 1.224, 14.97], [-11.007, 0.366, 15.246], [-6.811, 0.366, 15.247], [-2.614, 0.366, 15.249], [-8.072, 3.376, 16.545], [-12.268, 3.376, 16.546], [-3.876, 3.375, 16.548], [-10.13, 2.494, 16.526], [-5.934, 2.494, 16.528], [-1.738, 2.493, 16.529], [-10.158, 0.362, 17.375], [-5.962, 0.361, 17.377], [-1.765, 0.361, 17.377], [-12.222, 1.246, 17.441], [-8.026, 1.247, 17.44], [-3.83, 1.246, 17.442], [-4.691, 3.41, 18.741], [-8.887, 3.41, 18.739], [-0.494, 3.41, 18.74], [-6.752, 2.539, 18.795], [-10.948, 2.539, 18.794], [-2.556, 2.539, 18.796], [-4.657, 1.192, 19.619], [-8.853, 1.192, 19.618], [-0.46, 1.192, 19.618], [-6.792, 0.32, 19.673], [-10.988, 0.32, 19.673], [-2.595, 0.32, 19.674], [-5.931, 2.498, 20.976], [-10.127, 2.498, 20.976], [-1.734, 2.498, 20.976], [-8.066, 3.375, 21.03], [-12.262, 3.375, 21.029], [-3.87, 3.375, 21.03], [-5.969, 0.355, 21.857], [-10.164, 0.355, 21.857], [-1.772, 0.355, 21.857], [-8.029, 1.231, 21.91], [-12.225, 1.231, 21.91], [-3.833, 1.231, 21.91], [-4.695, 3.409, 23.213], [-8.891, 3.409, 23.214], [-0.498, 3.409, 23.213], [-6.756, 2.537, 23.268], [-10.952, 2.537, 23.268], [-2.559, 2.537, 23.268], [-4.656, 1.19, 24.091], [-8.852, 1.19, 24.092], [-0.459, 1.19, 24.091], [-6.791, 0.319, 24.147], [-10.987, 0.319, 24.147], [-2.595, 0.319, 24.146]]}}, {"contact_face": "(100)", "contact_strains_percent": [-0.5, -4.3], "area_angstrom2": 54.9, "formula": "C180H20Co42Si42", "electron_barrier_eV": 4.83, "hole_barrier_eV": 0.46, "interface_energy_J_per_m2": 1.07, "k_mesh": [6, 2, 1], "largest_force_eV_per_angstrom": 0.186, "relaxation_settled": true, "thickest_mixed_layer_angstrom": 0.0, "contact_atoms": 84, "contact_atoms_over_3.6_angstrom_from_the_semiconductors": 84, "structure_from_the_learned_potential": {"lattice_angstrom": [[0.0, 4.361, 0.0], [-12.589, 0.0, 0.0], [6.213, -0.082, 38.503]], "species": ["Co", "Co", "Co", "Si", "Si", "Si", "Co", "Co", "Co", "Si", "Si", "Si", "Co", "Co", "Co", "Si", "Si", "Si", "Co", "Co", "Co", "Si", "Si", "Si", "H", "H", "H", "H", "H", "H", "H", "H", "H", "H", "C", "C", "C", "C", "C", "C", "C", "C", "C", "C", "C", "C", "C", "C", "C", "C", "C", "C", "C", "C", "C", "C", "C", "C", "C", "C", "C", "C", "C", "C", "C", "C", "C", "C", "C", "C", "C", "C", "C", "C", "C", "C", "C", "C", "C", "C", "C", "C", "C", "C", "C", "C", "C", "C", "C", "C", "C", "C", "C", "C", "C", "C", "C", "C", "C", "C", "C", "C", "C", "C", "C", "C", "C", "C", "C", "C", "C", "C", "C", "C", "C", "C", "C", "C", "C", "C", "C", "C", "C", "C", "C", "C", "C", "C", "C", "C", "C", "C", "C", "C", "C", "C", "C", "C", "C", "C", "C", "C", "C", "C", "C", "C", "C", "C", "C", "C", "C", "C", "C", "C", "C", "C", "C", "C", "C", "C", "C", "C", "C", "C", "C", "C", "C", "C", "C", "C", "C", "C", "C", "C", "C", "C", "C", "C", "C", "C", "C", "C", "C", "C", "C", "C", "C", "C", "C", "C", "C", "C", "C", "C", "C", "C", "C", "C", "C", "C", "C", "C", "C", "C", "C", "C", "C", "C", "C", "C", "C", "C", "C", "C", "H", "H", "H", "H", "H", "H", "H", "H", "H", "H", "Si", "Si", "Si", "Co", "Co", "Co", "Si", "Si", "Si", "Co", "Co", "Co", "Si", "Si", "Si", "Co", "Co", "Co", "Si", "Si", "Si", "Co", "Co", "Co", "Co", "Co", "Co", "Si", "Si", "Si", "Si", "Si", "Si", "Co", "Co", "Co", "Co", "Co", "Co", "Si", "Si", "Si", "Si", "Si", "Si", "Co", "Co", "Co", "Co", "Co", "Co", "Si", "Si", "Si", "Si", "Si", "Si", "Co", "Co", "Co"], "cartesian_positions_angstrom": [[-9.38, 1.765, -15.28], [-5.183, 1.764, -15.28], [-0.987, 1.764, -15.276], [-6.026, 3.896, -15.207], [-10.224, 3.896, -15.206], [-1.83, 3.896, -15.203], [-8.165, 3.929, -14.371], [-3.968, 3.928, -14.368], [-12.361, 3.93, -14.364], [-7.33, 1.697, -14.347], [-3.132, 1.696, -14.342], [-11.526, 1.696, -14.341], [-6.032, 3.028, -13.086], [-10.228, 3.029, -13.085], [-1.835, 3.027, -13.079], [-5.205, 0.884, -12.868], [-9.401, 0.885, -12.869], [-1.008, 0.884, -12.858], [-7.307, 0.835, -12.207], [-3.115, 0.833, -12.199], [-11.501, 0.834, -12.197], [-3.908, 3.017, -12.137], [-8.101, 3.02, -12.143], [-12.295, 3.02, -12.13], [-6.31, 0.711, -9.558], [-11.337, 0.735, -9.566], [-8.802, 0.735, -9.555], [-3.761, 0.732, -9.557], [-10.086, 2.912, -9.553], [-1.252, 0.724, -9.555], [-5.042, 2.902, -9.555], [0.003, 2.909, -9.547], [-2.507, 2.908, -9.545], [-7.562, 2.902, -9.543], [-8.812, 0.725, -8.453], [-6.297, 0.721, -8.452], [-10.075, 2.91, -8.453], [-1.26, 0.728, -8.454], [-3.778, 0.726, -8.451], [-11.332, 0.731, -8.457], [-5.038, 2.902, -8.454], [-2.518, 2.908, -8.446], [-0.002, 2.912, -8.447], [-7.557, 2.902, -8.444], [-5.039, 1.45, -7.968], [-3.782, 3.632, -7.966], [-10.07, 1.456, -7.972], [-0.002, 1.458, -7.973], [-7.554, 1.448, -7.963], [-8.815, 3.633, -7.966], [-11.333, 3.639, -7.972], [-2.519, 1.453, -7.963], [-6.296, 3.628, -7.964], [-1.26, 3.637, -7.965], [-3.78, 3.632, -6.42], [-10.068, 1.456, -6.424], [-12.586, 1.456, -6.427], [-11.328, 3.64, -6.425], [-5.04, 1.45, -6.42], [-2.516, 1.453, -6.419], [-8.811, 3.638, -6.421], [-6.293, 3.632, -6.417], [-1.257, 3.638, -6.421], [-7.555, 1.452, -6.419], [-11.327, 2.184, -5.913], [-8.811, 2.184, -5.906], [-10.07, 0.004, -5.907], [-7.551, 0.0, -5.905], [-2.52, -0.002, -5.906], [-6.296, 2.178, -5.904], [-5.036, -0.002, -5.904], [-1.256, 2.183, -5.908], [-3.779, 2.177, -5.908], [0.002, 4.366, -5.909], [-11.329, 2.182, -4.369], [-10.069, 4.363, -4.366], [-8.81, 2.18, -4.364], [-3.775, 2.179, -4.365], [-2.516, 0.002, -4.365], [-7.552, 0.0, -4.365], [-5.035, -0.0, -4.364], [-6.294, 2.179, -4.362], [0.001, 0.002, -4.368], [-1.258, 2.181, -4.366], [-3.776, 0.726, -3.852], [-5.034, 2.907, -3.853], [-1.258, 0.728, -3.851], [-2.517, 2.908, -3.852], [-11.328, 0.727, -3.854], [0.001, 2.909, -3.852], [-8.811, 0.726, -3.852], [-10.07, 2.909, -3.855], [-6.294, 0.725, -3.852], [-7.552, 2.908, -3.851], [-3.777, 0.727, -2.313], [-5.036, 2.907, -2.313], [-1.259, 0.727, -2.313], [-2.518, 2.907, -2.313], [-11.33, 0.727, -2.313], [0.0, 2.907, -2.313], [-8.812, 0.727, -2.313], [-10.071, 2.907, -2.313], [-6.294, 0.727, -2.313], [-7.553, 2.907, -2.313], [-2.518, 1.454, -1.799], [-3.777, 3.634, -1.799], [0.0, 1.454, -1.799], [-1.259, 3.634, -1.799], [-10.071, 1.454, -1.799], [-11.33, 3.634, -1.799], [-7.553, 1.454, -1.799], [-8.812, 3.634, -1.799], [-5.036, 1.454, -1.799], [-6.294, 3.634, -1.799], [-2.518, 1.454, -0.257], [-3.777, 3.634, -0.257], [0.0, 1.454, -0.257], [-1.259, 3.634, -0.257], [-10.071, 1.454, -0.257], [-11.33, 3.634, -0.257], [-7.553, 1.454, -0.257], [-8.812, 3.634, -0.257], [-5.036, 1.454, -0.257], [-6.294, 3.634, -0.257], [-1.259, 2.18, 0.257], [-2.518, 4.361, 0.257], [-11.33, 2.18, 0.257], [0.0, 4.361, 0.257], [-8.812, 2.18, 0.257], [-10.071, 4.361, 0.257], [-6.294, 2.18, 0.257], [-7.553, 4.361, 0.257], [-3.777, 2.18, 0.257], [-5.036, 4.361, 0.257], [-1.259, 2.18, 1.799], [-2.518, 4.361, 1.799], [-11.33, 2.18, 1.799], [0.0, 4.361, 1.799], [-8.812, 2.18, 1.799], [-10.071, 4.361, 1.799], [-6.294, 2.18, 1.799], [-7.553, 4.361, 1.799], [-3.777, 2.18, 1.799], [-5.036, 4.361, 1.799], [0.0, 2.907, 2.313], [-1.259, 0.727, 2.313], [-10.071, 2.907, 2.313], [-11.33, 0.727, 2.313], [-7.553, 2.907, 2.313], [-8.812, 0.727, 2.313], [-5.036, 2.907, 2.313], [-6.294, 0.727, 2.313], [-2.518, 2.907, 2.313], [-3.777, 0.727, 2.313], [-0.002, 2.907, 3.853], [-1.258, 0.726, 3.852], [-10.072, 2.909, 3.853], [-11.33, 0.726, 3.852], [-7.549, 2.91, 3.853], [-8.809, 0.729, 3.852], [-5.034, 2.907, 3.853], [-6.291, 0.728, 3.852], [-2.517, 2.907, 3.852], [-3.778, 0.726, 3.852], [-10.07, 1.454, 4.364], [-2.518, 1.452, 4.364], [0.0, 1.453, 4.368], [-7.549, 1.455, 4.364], [-8.81, 3.635, 4.364], [-11.332, 3.634, 4.366], [-3.776, 3.635, 4.365], [-5.034, 1.454, 4.366], [-1.26, 3.634, 4.369], [-6.291, 3.636, 4.366], [-10.07, 1.453, 5.906], [-2.52, 1.449, 5.906], [-0.002, 1.452, 5.911], [-8.811, 3.634, 5.906], [-7.553, 1.455, 5.906], [-11.331, 3.631, 5.907], [-3.777, 3.631, 5.906], [-1.26, 3.629, 5.91], [-5.035, 1.453, 5.908], [-6.294, 3.633, 5.906], [-11.33, 2.178, 6.423], [-10.071, -0.001, 6.419], [-6.294, 2.181, 6.423], [-5.035, 4.359, 6.421], [-0.002, -0.004, 6.426], [-1.262, 2.176, 6.426], [-8.812, 2.181, 6.42], [-3.776, 2.179, 6.422], [-2.518, 4.357, 6.422], [-7.551, 0.001, 6.421], [-10.07, -0.002, 7.962], [-11.33, 2.177, 7.968], [-5.039, 4.358, 7.966], [-8.813, 2.18, 7.965], [0.002, 4.358, 7.972], [-6.297, 2.176, 7.972], [-2.52, 4.358, 7.966], [-3.778, 2.179, 7.966], [-1.26, 2.177, 7.972], [-7.555, -0.001, 7.967], [-11.326, 0.724, 8.447], [-7.556, 2.907, 8.453], [-10.072, 2.906, 8.448], [-3.78, 0.725, 8.443], [-8.814, 0.726, 8.449], [-2.52, 2.904, 8.452], [-1.26, 0.722, 8.452], [-5.036, 2.905, 8.452], [0.001, 2.903, 8.451], [-6.297, 0.724, 8.458], [-11.322, 0.723, 9.548], [-3.778, 0.729, 9.542], [-8.816, 0.726, 9.548], [-10.071, 2.908, 9.549], [-1.251, 0.718, 9.552], [-7.568, 2.904, 9.56], [-2.524, 2.904, 9.555], [-6.292, 0.72, 9.559], [-5.02, 2.909, 9.557], [-12.581, 2.904, 9.562], [-11.63, 0.763, 12.126], [-7.427, 0.761, 12.132], [-3.235, 0.762, 12.139], [-12.424, 2.941, 12.185], [-8.22, 2.94, 12.188], [-4.029, 2.94, 12.197], [-10.327, 2.987, 12.848], [-6.129, 2.987, 12.86], [-1.934, 2.988, 12.86], [-9.501, 0.771, 13.068], [-1.109, 0.772, 13.074], [-5.305, 0.771, 13.076], [-12.399, 3.799, 14.332], [-8.205, 3.798, 14.333], [-4.008, 3.799, 14.34], [-11.564, 1.673, 14.356], [-7.368, 1.671, 14.361], [-3.172, 1.672, 14.364], [-9.505, 1.636, 15.195], [-1.111, 1.636, 15.198], [-5.309, 1.635, 15.2], [-10.349, 3.863, 15.268], [-6.154, 3.863, 15.272], [-1.956, 3.864, 15.273], [-8.25, 2.949, 16.549], [-4.053, 2.949, 16.552], [-12.445, 2.949, 16.548], [-7.412, 0.82, 16.589], [-3.214, 0.82, 16.591], [-11.607, 0.82, 16.587], [-6.113, 2.998, 17.435], [-1.915, 2.999, 17.434], [-10.309, 2.998, 17.432], [-9.466, 0.764, 17.496], [-5.27, 0.765, 17.498], [-1.072, 0.765, 17.497], [-7.368, 1.683, 18.776], [-3.172, 1.683, 18.776], [-11.564, 1.683, 18.775], [-8.207, 3.81, 18.825], [-4.011, 3.81, 18.826], [-12.403, 3.81, 18.824], [-9.505, 1.628, 19.671], [-5.31, 1.629, 19.672], [-1.113, 1.629, 19.67], [-6.15, 3.862, 19.721], [-1.953, 3.862, 19.72], [-10.345, 3.861, 19.72], [-8.247, 2.943, 20.999], [-4.052, 2.944, 20.998], [-12.443, 2.943, 20.997], [-7.404, 0.816, 21.062], [-3.208, 0.817, 21.06], [-11.6, 0.816, 21.06], [-6.106, 2.999, 21.907], [-1.91, 2.999, 21.904], [-10.301, 2.999, 21.906], [-9.462, 0.766, 21.947], [-5.267, 0.767, 21.947], [-1.07, 0.767, 21.944]]}, "structure_relaxed_in_r2scan": {"lattice_angstrom": [[0.0, 4.361, 0.0], [-12.589, 0.0, 0.0], [6.202, -0.066, 38.652]], "species": ["Co", "Co", "Co", "Si", "Si", "Si", "Co", "Co", "Co", "Si", "Si", "Si", "Co", "Co", "Co", "Si", "Si", "Si", "Co", "Co", "Co", "Si", "Si", "Si", "H", "H", "H", "H", "H", "H", "H", "H", "H", "H", "C", "C", "C", "C", "C", "C", "C", "C", "C", "C", "C", "C", "C", "C", "C", "C", "C", "C", "C", "C", "C", "C", "C", "C", "C", "C", "C", "C", "C", "C", "C", "C", "C", "C", "C", "C", "C", "C", "C", "C", "C", "C", "C", "C", "C", "C", "C", "C", "C", "C", "C", "C", "C", "C", "C", "C", "C", "C", "C", "C", "C", "C", "C", "C", "C", "C", "C", "C", "C", "C", "C", "C", "C", "C", "C", "C", "C", "C", "C", "C", "C", "C", "C", "C", "C", "C", "C", "C", "C", "C", "C", "C", "C", "C", "C", "C", "C", "C", "C", "C", "C", "C", "C", "C", "C", "C", "C", "C", "C", "C", "C", "C", "C", "C", "C", "C", "C", "C", "C", "C", "C", "C", "C", "C", "C", "C", "C", "C", "C", "C", "C", "C", "C", "C", "C", "C", "C", "C", "C", "C", "C", "C", "C", "C", "C", "C", "C", "C", "C", "C", "C", "C", "C", "C", "C", "C", "C", "C", "C", "C", "C", "C", "C", "C", "C", "C", "C", "C", "C", "C", "C", "C", "C", "C", "C", "C", "C", "C", "C", "C", "H", "H", "H", "H", "H", "H", "H", "H", "H", "H", "Si", "Si", "Si", "Co", "Co", "Co", "Si", "Si", "Si", "Co", "Co", "Co", "Si", "Si", "Si", "Co", "Co", "Co", "Si", "Si", "Si", "Co", "Co", "Co", "Co", "Co", "Co", "Si", "Si", "Si", "Si", "Si", "Si", "Co", "Co", "Co", "Co", "Co", "Co", "Si", "Si", "Si", "Si", "Si", "Si", "Co", "Co", "Co", "Co", "Co", "Co", "Si", "Si", "Si", "Si", "Si", "Si", "Co", "Co", "Co"], "cartesian_positions_angstrom": [[-9.377, 1.748, -15.34], [-5.18, 1.748, -15.341], [-0.984, 1.748, -15.338], [-6.022, 3.885, -15.295], [-10.219, 3.885, -15.292], [-1.825, 3.885, -15.292], [-8.156, 3.913, -14.429], [-3.959, 3.912, -14.429], [-12.352, 3.914, -14.425], [-7.322, 1.685, -14.436], [-3.125, 1.684, -14.434], [-11.518, 1.685, -14.432], [-6.027, 3.011, -13.145], [-10.223, 3.012, -13.141], [-1.831, 3.011, -13.14], [-5.228, 0.868, -12.976], [-9.424, 0.867, -12.971], [-1.031, 0.867, -12.965], [-7.32, 0.804, -12.265], [-3.128, 0.804, -12.261], [-11.517, 0.805, -12.256], [-3.907, 2.985, -12.261], [-8.1, 2.985, -12.263], [-12.297, 2.986, -12.257], [-6.298, 0.731, -9.572], [-11.33, 0.723, -9.568], [-8.805, 0.726, -9.564], [-3.775, 0.727, -9.571], [-10.071, 2.908, -9.559], [-1.264, 0.729, -9.559], [-5.044, 2.914, -9.565], [-0.006, 2.907, -9.553], [-2.518, 2.905, -9.558], [-7.546, 2.903, -9.557], [-8.806, 0.727, -8.46], [-6.292, 0.728, -8.464], [-10.069, 2.909, -8.457], [-1.261, 0.728, -8.456], [-3.776, 0.727, -8.462], [-11.327, 0.728, -8.456], [-5.038, 2.909, -8.463], [-2.521, 2.908, -8.456], [-0.003, 2.908, -8.449], [-7.552, 2.907, -8.455], [-5.034, 1.456, -7.976], [-3.78, 3.635, -7.973], [-10.065, 1.454, -7.976], [0.001, 1.453, -7.974], [-7.549, 1.454, -7.972], [-8.81, 3.636, -7.971], [-11.33, 3.634, -7.974], [-2.52, 1.454, -7.972], [-6.295, 3.636, -7.972], [-1.262, 3.634, -7.97], [-3.778, 3.635, -6.424], [-10.07, 1.455, -6.425], [-12.588, 1.454, -6.424], [-11.33, 3.636, -6.424], [-5.035, 1.453, -6.426], [-2.518, 1.453, -6.423], [-8.812, 3.636, -6.424], [-6.295, 3.636, -6.423], [-1.259, 3.636, -6.423], [-7.553, 1.454, -6.424], [-11.329, 2.181, -5.91], [-8.811, 2.182, -5.91], [-10.071, 0.001, -5.911], [-7.554, 0.001, -5.91], [-2.519, -0.0, -5.91], [-6.294, 2.181, -5.911], [-5.036, 0.001, -5.91], [-1.259, 2.182, -5.91], [-3.777, 2.18, -5.911], [-0.0, 4.362, -5.911], [-11.329, 2.181, -4.367], [-10.07, 4.361, -4.367], [-8.812, 2.18, -4.367], [-3.776, 2.179, -4.368], [-2.518, 0.0, -4.368], [-7.553, 0.0, -4.369], [-5.035, -0.0, -4.368], [-6.293, 2.18, -4.367], [0.0, 0.001, -4.369], [-1.259, 2.18, -4.366], [-3.777, 0.726, -3.854], [-5.034, 2.908, -3.854], [-1.259, 0.726, -3.854], [-2.519, 2.908, -3.854], [-11.329, 0.727, -3.854], [0.001, 2.908, -3.854], [-8.811, 0.726, -3.854], [-10.07, 2.907, -3.854], [-6.294, 0.725, -3.854], [-7.552, 2.908, -3.854], [-3.777, 0.727, -2.313], [-5.036, 2.907, -2.313], [-1.259, 0.727, -2.313], [-2.518, 2.907, -2.313], [-11.33, 0.727, -2.313], [0.0, 2.907, -2.313], [-8.812, 0.727, -2.313], [-10.071, 2.907, -2.313], [-6.294, 0.727, -2.313], [-7.553, 2.907, -2.313], [-2.518, 1.454, -1.799], [-3.777, 3.634, -1.799], [0.0, 1.454, -1.799], [-1.259, 3.634, -1.799], [-10.071, 1.454, -1.799], [-11.33, 3.634, -1.799], [-7.553, 1.454, -1.799], [-8.812, 3.634, -1.799], [-5.036, 1.454, -1.799], [-6.294, 3.634, -1.799], [-2.518, 1.454, -0.257], [-3.777, 3.634, -0.257], [0.0, 1.454, -0.257], [-1.259, 3.634, -0.257], [-10.071, 1.454, -0.257], [-11.33, 3.634, -0.257], [-7.553, 1.454, -0.257], [-8.812, 3.634, -0.257], [-5.036, 1.454, -0.257], [-6.294, 3.634, -0.257], [-1.259, 2.18, 0.257], [-2.518, 4.361, 0.257], [-11.33, 2.18, 0.257], [0.0, 4.361, 0.257], [-8.812, 2.18, 0.257], [-10.071, 4.361, 0.257], [-6.294, 2.18, 0.257], [-7.553, 4.361, 0.257], [-3.777, 2.18, 0.257], [-5.036, 4.361, 0.257], [-1.259, 2.18, 1.799], [-2.518, 4.361, 1.799], [-11.33, 2.18, 1.799], [0.0, 4.361, 1.799], [-8.812, 2.18, 1.799], [-10.071, 4.361, 1.799], [-6.294, 2.18, 1.799], [-7.553, 4.361, 1.799], [-3.777, 2.18, 1.799], [-5.036, 4.361, 1.799], [0.0, 2.907, 2.313], [-1.259, 0.727, 2.313], [-10.071, 2.907, 2.313], [-11.33, 0.727, 2.313], [-7.553, 2.907, 2.313], [-8.812, 0.727, 2.313], [-5.036, 2.907, 2.313], [-6.294, 0.727, 2.313], [-2.518, 2.907, 2.313], [-3.777, 0.727, 2.313], [0.002, 2.908, 3.854], [-1.258, 0.728, 3.853], [-10.069, 2.91, 3.854], [-11.329, 0.728, 3.853], [-7.551, 2.909, 3.854], [-8.812, 0.73, 3.854], [-5.033, 2.908, 3.854], [-6.294, 0.728, 3.853], [-2.515, 2.909, 3.854], [-3.776, 0.729, 3.854], [-10.071, 1.456, 4.369], [-2.516, 1.455, 4.367], [0.001, 1.454, 4.368], [-7.552, 1.455, 4.367], [-8.81, 3.637, 4.367], [-11.328, 3.636, 4.369], [-3.774, 3.636, 4.366], [-5.036, 1.454, 4.367], [-1.257, 3.636, 4.368], [-6.292, 3.636, 4.368], [-10.068, 1.457, 5.912], [-2.515, 1.456, 5.911], [0.001, 1.456, 5.912], [-8.811, 3.637, 5.91], [-7.55, 1.456, 5.91], [-11.327, 3.635, 5.912], [-3.775, 3.636, 5.908], [-1.257, 3.636, 5.911], [-5.033, 1.458, 5.91], [-6.292, 3.636, 5.91], [-11.329, 2.181, 6.425], [-10.069, 0.002, 6.424], [-6.292, 2.184, 6.425], [-5.033, 4.364, 6.423], [0.002, 0.001, 6.425], [-1.257, 2.183, 6.426], [-8.808, 2.183, 6.424], [-3.774, 2.183, 6.422], [-2.517, 4.362, 6.424], [-7.551, 0.002, 6.424], [-10.069, 0.002, 7.972], [-11.325, 2.181, 7.974], [-5.036, 4.365, 7.971], [-8.813, 2.182, 7.972], [0.005, 4.361, 7.976], [-6.294, 2.185, 7.975], [-2.512, 4.366, 7.971], [-3.772, 2.184, 7.97], [-1.254, 2.183, 7.975], [-7.553, 0.003, 7.974], [-11.326, 0.729, 8.458], [-7.556, 2.91, 8.457], [-10.069, 2.91, 8.462], [-3.774, 0.73, 8.448], [-8.812, 0.729, 8.46], [-2.514, 2.912, 8.455], [-1.252, 0.729, 8.461], [-5.031, 2.91, 8.454], [0.006, 2.907, 8.461], [-6.295, 0.731, 8.458], [-11.326, 0.728, 9.562], [-3.779, 0.73, 9.55], [-8.818, 0.73, 9.561], [-10.069, 2.91, 9.566], [-1.252, 0.727, 9.563], [-7.56, 2.911, 9.567], [-2.519, 2.911, 9.559], [-6.292, 0.724, 9.56], [-5.027, 2.909, 9.563], [-12.581, 2.911, 9.573], [-11.624, 0.741, 12.217], [-7.425, 0.741, 12.221], [-3.232, 0.742, 12.223], [-12.404, 2.922, 12.213], [-8.204, 2.922, 12.218], [-4.012, 2.923, 12.222], [-10.301, 2.984, 12.923], [-6.104, 2.984, 12.933], [-1.908, 2.983, 12.929], [-9.502, 0.767, 13.098], [-1.11, 0.767, 13.098], [-5.305, 0.767, 13.103], [-12.403, 3.8, 14.389], [-8.208, 3.8, 14.391], [-4.01, 3.801, 14.394], [-11.569, 1.669, 14.382], [-7.373, 1.668, 14.386], [-3.176, 1.669, 14.387], [-9.507, 1.64, 15.249], [-1.113, 1.639, 15.249], [-5.31, 1.64, 15.252], [-10.349, 3.863, 15.295], [-6.152, 3.863, 15.298], [-1.955, 3.863, 15.297], [-8.243, 2.961, 16.605], [-4.047, 2.961, 16.607], [-12.439, 2.961, 16.604], [-7.414, 0.824, 16.646], [-3.217, 0.824, 16.646], [-11.609, 0.824, 16.644], [-6.111, 3.004, 17.487], [-1.914, 3.004, 17.486], [-10.307, 3.004, 17.485], [-9.476, 0.775, 17.534], [-5.28, 0.775, 17.535], [-1.083, 0.775, 17.534], [-7.376, 1.685, 18.836], [-3.179, 1.685, 18.836], [-11.572, 1.685, 18.835], [-8.21, 3.817, 18.882], [-4.014, 3.817, 18.883], [-12.406, 3.817, 18.882], [-9.509, 1.636, 19.725], [-5.313, 1.636, 19.725], [-1.116, 1.636, 19.724], [-6.147, 3.865, 19.772], [-1.951, 3.865, 19.772], [-10.343, 3.865, 19.772], [-8.243, 2.955, 21.073], [-4.047, 2.955, 21.073], [-12.439, 2.955, 21.072], [-7.412, 0.823, 21.122], [-3.216, 0.823, 21.122], [-11.608, 0.823, 21.121], [-6.109, 3.004, 21.963], [-1.913, 3.004, 21.962], [-10.305, 3.004, 21.962], [-9.475, 0.779, 22.002], [-5.28, 0.779, 22.003], [-1.083, 0.78, 22.001]]}}], "notes_on_the_results": {"notes": ["at hole barriers under 0.59 eV the Fermi level is inside r²SCAN's own valence band, whose holes may hold the barrier up"]}, "run_times": ["structure search with the learned potential PET-MAD, 5 runs (222 to 304 atoms): 1,453 to 2,697 s each on 16 vCPUs (AMD EPYC).", "r²SCAN relaxation in our DFT code, 4 runs (232 to 304 atoms): 399 to 1,088 s each on 16 vCPUs (AMD EPYC, Intel Xeon).", "r²SCAN single point in our DFT code, 4 runs (232 to 304 atoms): 1,068 to 1,629 s each on 16 vCPUs (AMD EPYC, Intel Xeon)."]}